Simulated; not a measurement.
{"material": "Tc in Ni at 650 K", "family": "solutes at the grain boundaries of a chip's metals", "design": {"metal": "Ni", "solute": "Tc", "kelvin": 650}, "subject": "A solute's segregation to high-angle grain boundaries of a metal", "method": "The DFT code: r²SCAN with PAW at 420 eV and Gaussian smearing of 0.2 eV, extrapolated to none, with spin where the host is Ni, and a starting spin on solutes that may keep one. One solute lies in a cube of 108 atoms, or at one of three high-angle boundaries in a periodic bicrystal of 88 to 100. The learned potential PET-OMat (or PET-MAD, for O and F in Ni) picks up to four sites at each, and DFT relaxes them. The boundaries' widths, the harmonic vibrations and the thermal expansion come from such a potential. White and Coghlan's isotherm combines the sites. Each energy is corrected, from DFT's stress, for the strain that the cell would release if the grain could swell or the boundary widen. The boundary's stiffness is the potential's.", "check_against_measurements": {"summary": "Fourteen pairs, eleven in Cu or Ni and one each in Al, Pt and Nb, were compared with tracer diffusion, Auger spectra, microanalysis and boundary energies (among them Divinski and co-workers' on Ag, Bi, Ge and Ni in Cu), whose methods can differ by 0.3 eV, and by 0.9 for Fe in Cu. The change between two solutes, which was tested only in Cu and Ni, was 0.28 eV off, against 0.46 for predicting no change (in Cu alone, 0.27 against 0.34), with 17 of 18 large changes in the right direction, and our values were on average 0.2 eV too strong, and up to 0.5, or 0.7 for Co in Nb, a metal that isn't offered because one of our boundaries in it is unsound. The measured values were about 0.6 of ours, so the error grows with the strength, and none stronger than −1.1 eV was checked outside Fe. In Fe, which isn't offered, ten pairs did worse than predicting no change (0.55 against 0.35). Six more pairs, whose measurements are probably only bounds, came out 0.2 to 0.7 eV stronger than those, and nothing checks a solute in Ag, the deepest site or the added volume. The clean boundaries' energies, which the reports print, failed a check against hot metals (0.92 J/m² in Cu, against 0.63).", "properties": {"free energy of segregation to the boundaries": {"bar": "missed, with an error in a change of 0.28 eV on the fourteen pairs that we picked after seeing the measurements and before calculating, which is just at the bar and beats the 0.46 of predicting no change, and of 0.47 eV, with 12 of 18 large changes in the right direction, under the rules as first written, where predicting no change gives 0.39", "least_change_taken_as_resolved": "0.55 eV"}}, "failed": {"a clean boundary's energy": "an error in a change of 0.60 in the logarithm, against a bar of 0.30 and 0.50 for predicting no change"}}, "limits": "Three ordered boundaries stand for a polycrystal's. The sites fill independently, so solutes neither attract nor repel one another, beyond their own images 7 to 10 Å away. Whether the solute would dissolve or precipitate isn't tested. A site is set aside if the boundary rebuilds around it and stays so without the solute. In the small cell one grain can slide about 1 Å towards a solute. Such sites are kept, and their number is rough. A solute with no preference comes out near −0.05 eV, since the sites that are counted can make several monolayers. A solute with spin starts from one state in each cell, and no lower one is sought. In test cells of non-magnetic metals, of which only Cu's had a grain boundary, other starts lowered none by more than 0.13 eV, except Co in Au (0.7 eV).", "values": [{"property": "volume that one dissolved atom adds", "value": 4.162, "unit": "Å³"}, {"property": "free energy of segregation to the boundaries", "value": -0.199, "unit": "eV"}, {"property": "segregation energy at the deepest site that was calculated", "value": -0.314, "unit": "eV"}], "free_energy_of_segregation_eV_by_kelvin": {"400": -0.195, "500": -0.195, "600": -0.197, "700": -0.2, "800": -0.204, "900": -0.209}, "report": "Ni is fcc here, with a = 3.478 Å and a bulk modulus of 220 GPa, and is ferromagnetic, with 0.80 µB an atom.\nIn the grain, Tc (in place of one Ni, 12 neighbours at 2.49 Å and the next at 3.49, +0.8 µB) changes the volume by +4.16 Å³, or +40% of one Ni atom's. The learned potential PET-OMat relaxed that cell, and r²SCAN relaxed it further.\nThe energy to move one Tc from the grain to each site, without vibrations, so that a negative one attracts it. The learned potential PET-OMat picked and first relaxed these sites, and r²SCAN in the DFT code relaxed them further wherever its forces asked for that. A site's number names a place in that clean boundary, and is the same for every solute in this metal. Its count can take in other sites that are nearly alike.\n  Σ5(210) tilt, clean 1.42 J/m² at 0 K:\n    -0.31 eV, counted as 7.4 sites/nm² (in place of one Ni, 0.0 Å from site 3, 12 neighbours at 2.57–2.65 Å and the next at 3.42, +1.4 µB)\n    -0.19 eV, counted as 7.4 sites/nm² (in place of one Ni, 0.2 Å from site 2, 11 neighbours at 2.44–2.69 Å and the next at 3.06, +1.2 µB)\n    -0.04 eV, counted as 14.8 sites/nm² (in place of one Ni, 0.0 Å from site 4, with like sites only 2.48 Å apart, 12 neighbours at 2.42–2.59 Å and the next at 3.33, +0.8 µB)\n  Σ9(221) tilt, clean 1.30 J/m² at 0 K:\n    -0.18 eV, counted as 11.0 sites/nm² (in place of one Ni, 0.3 Å from site 2, with like sites only 2.46 Å apart, 11 neighbours at 2.31–2.71 Å and the next at 3.18, +1.0 µB)\n    -0.14 eV, counted as 11.0 sites/nm² (in place of one Ni, 0.1 Å from site 3, with like sites only 2.46 Å apart, 12 neighbours at 2.43–2.86 Å and the next at 3.27, +0.9 µB)\n    -0.07 eV, counted as 11.0 sites/nm² (in place of one Ni, 0.1 Å from site 6, with like sites only 2.45 Å apart, 12 neighbours at 2.47–2.54 Å and the next at 3.41, +0.9 µB)\n  Σ5(100) twist, clean 1.24 J/m² at 0 K:\n    -0.24 eV, counted as 6.6 sites/nm² (in place of one Ni, 0.0 Å from site 2, 12 neighbours at 2.56–2.58 Å and the next at 3.41, +1.5 µB)\n    -0.10 eV, counted as 26.4 sites/nm² (in place of one Ni, 0.3 Å from site 1, with like sites only 2.27 Å apart, 11 neighbours at 2.34–2.79 Å and the next at 3.11, +1.2 µB)\n    -0.06 eV, counted as 26.4 sites/nm² (in place of one Ni, 0.1 Å from site 3, with like sites only 2.43 Å apart, 12 neighbours at 2.44–2.56 Å and the next at 3.43, +0.9 µB)\n    Sites set aside, since the metal stayed rebuilt in the potential once the solute was gone: 1.\nTo the three boundaries together, at 650 K and a quarter of a monolayer, the free energy of segregation is -0.20 eV. It would be -0.21 without the vibrations and thermal expansion, which are the learned potential's, on the structures that it relaxed.", "cells": [{"cell": "clean grain", "dft_version": "0.2.0", "k_mesh": [6, 6, 6], "energy_eV": -631290.782181443, "stress_GPa": [[-0.0694, 0.0, 0.0], [0.0, -0.0694, -0.0], [0.0, -0.0, -0.0694]], "total_site_moment_bohr_magnetons": 86.29, "start_made_by": "the ideal lattice", "start_angstrom": {"symbols": ["Ni", "Ni", "Ni", "Ni", "Ni", "Ni", "Ni", "Ni", "Ni", "Ni", "Ni", "Ni", "Ni", "Ni", "Ni", "Ni", "Ni", "Ni", "Ni", "Ni", "Ni", "Ni", "Ni", "Ni", "Ni", "Ni", "Ni", "Ni", "Ni", "Ni", "Ni", "Ni", "Ni", "Ni", "Ni", "Ni", "Ni", "Ni", "Ni", "Ni", "Ni", "Ni", "Ni", "Ni", "Ni", "Ni", "Ni", "Ni", "Ni", "Ni", "Ni", "Ni", "Ni", "Ni", "Ni", "Ni", "Ni", "Ni", "Ni", "Ni", "Ni", "Ni", "Ni", "Ni", "Ni", "Ni", "Ni", "Ni", "Ni", "Ni", "Ni", "Ni", "Ni", "Ni", "Ni", "Ni", "Ni", "Ni", "Ni", "Ni", "Ni", "Ni", "Ni", "Ni", "Ni", "Ni", "Ni", "Ni", "Ni", "Ni", "Ni", "Ni", "Ni", "Ni", "Ni", "Ni", "Ni", "Ni", "Ni", "Ni", "Ni", "Ni", "Ni", "Ni", "Ni", "Ni", "Ni", "Ni"], "cell": [[10.4352, 0.0, 0.0], [0.0, 10.4352, 0.0], [0.0, 0.0, 10.4352]], "positions": [[0.0, 0.0, 0.0], [0.0, 1.7392, 1.7392], [1.7392, 0.0, 1.7392], [1.7392, 1.7392, 0.0], [0.0, 0.0, 3.4784], [0.0, 1.7392, 5.2176], [1.7392, 0.0, 5.2176], [1.7392, 1.7392, 3.4784], [0.0, 0.0, 6.9568], [0.0, 1.7392, 8.696], [1.7392, 0.0, 8.696], [1.7392, 1.7392, 6.9568], [0.0, 3.4784, 0.0], [0.0, 5.2176, 1.7392], [1.7392, 3.4784, 1.7392], [1.7392, 5.2176, 0.0], [0.0, 3.4784, 3.4784], [0.0, 5.2176, 5.2176], [1.7392, 3.4784, 5.2176], [1.7392, 5.2176, 3.4784], [0.0, 3.4784, 6.9568], [0.0, 5.2176, 8.696], [1.7392, 3.4784, 8.696], [1.7392, 5.2176, 6.9568], [0.0, 6.9568, 0.0], [0.0, 8.696, 1.7392], [1.7392, 6.9568, 1.7392], [1.7392, 8.696, 0.0], [0.0, 6.9568, 3.4784], [0.0, 8.696, 5.2176], [1.7392, 6.9568, 5.2176], [1.7392, 8.696, 3.4784], [0.0, 6.9568, 6.9568], [0.0, 8.696, 8.696], [1.7392, 6.9568, 8.696], [1.7392, 8.696, 6.9568], [3.4784, 0.0, 0.0], [3.4784, 1.7392, 1.7392], [5.2176, 0.0, 1.7392], [5.2176, 1.7392, 0.0], [3.4784, 0.0, 3.4784], [3.4784, 1.7392, 5.2176], [5.2176, 0.0, 5.2176], [5.2176, 1.7392, 3.4784], [3.4784, 0.0, 6.9568], [3.4784, 1.7392, 8.696], [5.2176, 0.0, 8.696], [5.2176, 1.7392, 6.9568], [3.4784, 3.4784, 0.0], [3.4784, 5.2176, 1.7392], [5.2176, 3.4784, 1.7392], [5.2176, 5.2176, 0.0], [3.4784, 3.4784, 3.4784], [3.4784, 5.2176, 5.2176], [5.2176, 3.4784, 5.2176], [5.2176, 5.2176, 3.4784], [3.4784, 3.4784, 6.9568], [3.4784, 5.2176, 8.696], [5.2176, 3.4784, 8.696], [5.2176, 5.2176, 6.9568], [3.4784, 6.9568, 0.0], [3.4784, 8.696, 1.7392], [5.2176, 6.9568, 1.7392], [5.2176, 8.696, 0.0], [3.4784, 6.9568, 3.4784], [3.4784, 8.696, 5.2176], [5.2176, 6.9568, 5.2176], [5.2176, 8.696, 3.4784], [3.4784, 6.9568, 6.9568], [3.4784, 8.696, 8.696], [5.2176, 6.9568, 8.696], [5.2176, 8.696, 6.9568], [6.9568, 0.0, 0.0], [6.9568, 1.7392, 1.7392], [8.696, 0.0, 1.7392], [8.696, 1.7392, 0.0], [6.9568, 0.0, 3.4784], [6.9568, 1.7392, 5.2176], [8.696, 0.0, 5.2176], [8.696, 1.7392, 3.4784], [6.9568, 0.0, 6.9568], [6.9568, 1.7392, 8.696], [8.696, 0.0, 8.696], [8.696, 1.7392, 6.9568], [6.9568, 3.4784, 0.0], [6.9568, 5.2176, 1.7392], [8.696, 3.4784, 1.7392], [8.696, 5.2176, 0.0], [6.9568, 3.4784, 3.4784], [6.9568, 5.2176, 5.2176], [8.696, 3.4784, 5.2176], [8.696, 5.2176, 3.4784], [6.9568, 3.4784, 6.9568], [6.9568, 5.2176, 8.696], [8.696, 3.4784, 8.696], [8.696, 5.2176, 6.9568], [6.9568, 6.9568, 0.0], [6.9568, 8.696, 1.7392], [8.696, 6.9568, 1.7392], [8.696, 8.696, 0.0], [6.9568, 6.9568, 3.4784], [6.9568, 8.696, 5.2176], [8.696, 6.9568, 5.2176], [8.696, 8.696, 3.4784], [6.9568, 6.9568, 6.9568], [6.9568, 8.696, 8.696], [8.696, 6.9568, 8.696], [8.696, 8.696, 6.9568]]}, "relaxed_by_dft_angstrom": {"symbols": ["Ni", "Ni", "Ni", "Ni", "Ni", "Ni", "Ni", "Ni", "Ni", "Ni", "Ni", "Ni", "Ni", "Ni", "Ni", "Ni", "Ni", "Ni", "Ni", "Ni", "Ni", "Ni", "Ni", "Ni", "Ni", "Ni", "Ni", "Ni", "Ni", "Ni", "Ni", "Ni", "Ni", "Ni", "Ni", "Ni", "Ni", "Ni", "Ni", "Ni", "Ni", "Ni", "Ni", "Ni", "Ni", "Ni", "Ni", "Ni", "Ni", "Ni", "Ni", "Ni", "Ni", "Ni", "Ni", "Ni", "Ni", "Ni", "Ni", "Ni", "Ni", "Ni", "Ni", "Ni", "Ni", "Ni", "Ni", "Ni", "Ni", "Ni", "Ni", "Ni", "Ni", "Ni", "Ni", "Ni", "Ni", "Ni", "Ni", "Ni", "Ni", "Ni", "Ni", "Ni", "Ni", "Ni", "Ni", "Ni", "Ni", "Ni", "Ni", "Ni", "Ni", "Ni", "Ni", "Ni", "Ni", "Ni", "Ni", "Ni", "Ni", "Ni", "Ni", "Ni", "Ni", "Ni", "Ni", "Ni"], "cell": [[10.4352, 0.0, 0.0], [0.0, 10.4352, 0.0], [0.0, 0.0, 10.4352]], "positions": [[-0.0, -0.0, -0.0], [-0.0, 1.7392, 1.7392], [1.7392, -0.0, 1.7392], [1.7392, 1.7392, -0.0], [-0.0, -0.0, 3.4784], [-0.0, 1.7392, 5.2176], [1.7392, -0.0, 5.2176], [1.7392, 1.7392, 3.4784], [-0.0, -0.0, 6.9568], [-0.0, 1.7392, 8.696], [1.7392, -0.0, 8.696], [1.7392, 1.7392, 6.9568], [-0.0, 3.4784, -0.0], [-0.0, 5.2176, 1.7392], [1.7392, 3.4784, 1.7392], [1.7392, 5.2176, -0.0], [-0.0, 3.4784, 3.4784], [-0.0, 5.2176, 5.2176], [1.7392, 3.4784, 5.2176], [1.7392, 5.2176, 3.4784], [-0.0, 3.4784, 6.9568], [-0.0, 5.2176, 8.696], [1.7392, 3.4784, 8.696], [1.7392, 5.2176, 6.9568], [-0.0, 6.9568, -0.0], [-0.0, 8.696, 1.7392], [1.7392, 6.9568, 1.7392], [1.7392, 8.696, -0.0], [-0.0, 6.9568, 3.4784], [-0.0, 8.696, 5.2176], [1.7392, 6.9568, 5.2176], [1.7392, 8.696, 3.4784], [-0.0, 6.9568, 6.9568], [-0.0, 8.696, 8.696], [1.7392, 6.9568, 8.696], [1.7392, 8.696, 6.9568], [3.4784, -0.0, -0.0], [3.4784, 1.7392, 1.7392], [5.2176, -0.0, 1.7392], [5.2176, 1.7392, -0.0], [3.4784, -0.0, 3.4784], [3.4784, 1.7392, 5.2176], [5.2176, -0.0, 5.2176], [5.2176, 1.7392, 3.4784], [3.4784, -0.0, 6.9568], [3.4784, 1.7392, 8.696], [5.2176, -0.0, 8.696], [5.2176, 1.7392, 6.9568], [3.4784, 3.4784, -0.0], [3.4784, 5.2176, 1.7392], [5.2176, 3.4784, 1.7392], [5.2176, 5.2176, -0.0], [3.4784, 3.4784, 3.4784], [3.4784, 5.2176, 5.2176], [5.2176, 3.4784, 5.2176], [5.2176, 5.2176, 3.4784], [3.4784, 3.4784, 6.9568], [3.4784, 5.2176, 8.696], [5.2176, 3.4784, 8.696], [5.2176, 5.2176, 6.9568], [3.4784, 6.9568, -0.0], [3.4784, 8.696, 1.7392], [5.2176, 6.9568, 1.7392], [5.2176, 8.696, -0.0], [3.4784, 6.9568, 3.4784], [3.4784, 8.696, 5.2176], [5.2176, 6.9568, 5.2176], [5.2176, 8.696, 3.4784], [3.4784, 6.9568, 6.9568], [3.4784, 8.696, 8.696], [5.2176, 6.9568, 8.696], [5.2176, 8.696, 6.9568], [6.9568, -0.0, -0.0], [6.9568, 1.7392, 1.7392], [8.696, -0.0, 1.7392], [8.696, 1.7392, -0.0], [6.9568, -0.0, 3.4784], [6.9568, 1.7392, 5.2176], [8.696, -0.0, 5.2176], [8.696, 1.7392, 3.4784], [6.9568, -0.0, 6.9568], [6.9568, 1.7392, 8.696], [8.696, -0.0, 8.696], [8.696, 1.7392, 6.9568], [6.9568, 3.4784, -0.0], [6.9568, 5.2176, 1.7392], [8.696, 3.4784, 1.7392], [8.696, 5.2176, -0.0], [6.9568, 3.4784, 3.4784], [6.9568, 5.2176, 5.2176], [8.696, 3.4784, 5.2176], [8.696, 5.2176, 3.4784], [6.9568, 3.4784, 6.9568], [6.9568, 5.2176, 8.696], [8.696, 3.4784, 8.696], [8.696, 5.2176, 6.9568], [6.9568, 6.9568, -0.0], [6.9568, 8.696, 1.7392], [8.696, 6.9568, 1.7392], [8.696, 8.696, -0.0], [6.9568, 6.9568, 3.4784], [6.9568, 8.696, 5.2176], [8.696, 6.9568, 5.2176], [8.696, 8.696, 3.4784], [6.9568, 6.9568, 6.9568], [6.9568, 8.696, 8.696], [8.696, 6.9568, 8.696], [8.696, 8.696, 6.9568]]}}, {"cell": "grain with one Tc", "site": "in place of one Ni, 12 neighbours at 2.49 Å and the next at 3.49, +0.8 µB", "energy_from_the_grain_eV": 0.0, "dft_version": "0.2.0", "k_mesh": [6, 6, 6], "energy_eV": -630854.6017764122, "stress_GPa": [[-0.876, 0.0, -0.0], [0.0, -0.876, -0.0], [-0.0, -0.0, -0.876]], "total_site_moment_bohr_magnetons": 85.22, "start_made_by": "relaxation in the learned potential PET-OMat", "start_angstrom": {"symbols": ["Tc", "Ni", "Ni", "Ni", "Ni", "Ni", "Ni", "Ni", "Ni", "Ni", "Ni", "Ni", "Ni", "Ni", "Ni", "Ni", "Ni", "Ni", "Ni", "Ni", "Ni", "Ni", "Ni", "Ni", "Ni", "Ni", "Ni", "Ni", "Ni", "Ni", "Ni", "Ni", "Ni", "Ni", "Ni", "Ni", "Ni", "Ni", "Ni", "Ni", "Ni", "Ni", "Ni", "Ni", "Ni", "Ni", "Ni", "Ni", "Ni", "Ni", "Ni", "Ni", "Ni", "Ni", "Ni", "Ni", "Ni", "Ni", "Ni", "Ni", "Ni", "Ni", "Ni", "Ni", "Ni", "Ni", "Ni", "Ni", "Ni", "Ni", "Ni", "Ni", "Ni", "Ni", "Ni", "Ni", "Ni", "Ni", "Ni", "Ni", "Ni", "Ni", "Ni", "Ni", "Ni", "Ni", "Ni", "Ni", "Ni", "Ni", "Ni", "Ni", "Ni", "Ni", "Ni", "Ni", "Ni", "Ni", "Ni", "Ni", "Ni", "Ni", "Ni", "Ni", "Ni", "Ni", "Ni", "Ni"], "cell": [[10.4352, 0.0, 0.0], [0.0, 10.4352, 0.0], [0.0, 0.0, 10.4352]], "positions": [[0.001141, 0.002503, 0.005775], [0.001141, 1.752038, 1.75531], [1.750676, 0.002503, 1.75531], [1.750676, 1.752038, 0.005775], [0.001141, 0.002503, 3.495983], [0.001141, 1.744563, 5.223375], [1.743201, 0.002503, 5.223375], [1.743056, 1.744418, 3.488073], [0.001141, 0.002503, 6.950767], [0.001141, 1.752038, 8.69144], [1.750676, 0.002503, 8.69144], [1.743056, 1.744418, 6.958677], [0.001141, 3.492711, 0.005775], [0.001141, 5.220103, 1.747835], [1.743056, 3.484801, 1.74769], [1.743201, 5.220103, 0.005775], [0.001141, 3.491681, 3.494953], [0.001141, 5.220103, 5.223375], [1.742505, 3.482005, 5.223375], [1.742505, 5.220103, 3.485277], [0.001141, 3.491681, 6.951798], [0.001141, 5.220103, 8.698915], [1.743056, 3.484801, 8.69906], [1.742505, 5.220103, 6.961473], [0.001141, 6.947496, 0.005775], [0.001141, 8.688168, 1.75531], [1.743056, 6.955405, 1.74769], [1.750676, 8.688168, 0.005775], [0.001141, 6.948526, 3.494953], [0.001141, 8.695643, 5.223375], [1.742505, 6.958201, 5.223375], [1.743056, 8.695788, 3.488073], [0.001141, 6.948526, 6.951798], [0.001141, 8.688168, 8.69144], [1.743056, 6.955405, 8.69906], [1.743056, 8.695788, 6.958677], [3.491349, 0.002503, 0.005775], [3.48344, 1.744418, 1.74769], [5.218741, 0.002503, 1.747835], [5.218741, 1.744563, 0.005775], [3.490319, 0.002503, 3.494953], [3.480644, 1.743867, 5.223375], [5.218741, 0.002503, 5.223375], [5.218741, 1.743867, 3.485277], [3.490319, 0.002503, 6.951798], [3.48344, 1.744418, 8.69906], [5.218741, 0.002503, 8.698915], [5.218741, 1.743867, 6.961473], [3.490319, 3.491681, 0.005775], [3.480644, 5.220103, 1.747139], [5.218741, 3.482005, 1.747139], [5.218741, 5.220103, 0.005775], [3.48101, 3.482371, 3.485643], [3.48057, 5.220103, 5.223375], [5.218741, 3.481931, 5.223375], [5.218741, 5.220103, 3.485203], [3.48101, 3.482371, 6.961107], [3.480644, 5.220103, 8.699611], [5.218741, 3.482005, 8.699611], [5.218741, 5.220103, 6.961547], [3.490319, 6.948526, 0.005775], [3.48344, 8.695788, 1.74769], [5.218741, 6.958201, 1.747139], [5.218741, 8.695643, 0.005775], [3.48101, 6.957835, 3.485643], [3.480644, 8.696339, 5.223375], [5.218741, 6.958275, 5.223375], [5.218741, 8.696339, 3.485277], [3.48101, 6.957835, 6.961107], [3.48344, 8.695788, 8.69906], [5.218741, 6.958201, 8.699611], [5.218741, 8.696339, 6.961473], [6.946134, 0.002503, 0.005775], [6.954043, 1.744418, 1.74769], [8.686807, 0.002503, 1.75531], [8.686807, 1.752038, 0.005775], [6.947164, 0.002503, 3.494953], [6.956839, 1.743867, 5.223375], [8.694282, 0.002503, 5.223375], [8.694426, 1.744418, 3.488073], [6.947164, 0.002503, 6.951798], [6.954043, 1.744418, 8.69906], [8.686807, 0.002503, 8.69144], [8.694426, 1.744418, 6.958677], [6.947164, 3.491681, 0.005775], [6.956839, 5.220103, 1.747139], [8.694426, 3.484801, 1.74769], [8.694282, 5.220103, 0.005775], [6.956473, 3.482371, 3.485643], [6.956913, 5.220103, 5.223375], [8.694977, 3.482005, 5.223375], [8.694977, 5.220103, 3.485277], [6.956473, 3.482371, 6.961107], [6.956839, 5.220103, 8.699611], [8.694426, 3.484801, 8.69906], [8.694977, 5.220103, 6.961473], [6.947164, 6.948526, 0.005775], [6.954043, 8.695788, 1.74769], [8.694426, 6.955405, 1.74769], [8.686807, 8.688168, 0.005775], [6.956473, 6.957835, 3.485643], [6.956839, 8.696339, 5.223375], [8.694977, 6.958201, 5.223375], [8.694426, 8.695788, 3.488073], [6.956473, 6.957835, 6.961107], [6.954043, 8.695788, 8.69906], [8.694426, 6.955405, 8.69906], [8.694426, 8.695788, 6.958677]]}, "relaxed_by_dft_angstrom": {"symbols": ["Tc", "Ni", "Ni", "Ni", "Ni", "Ni", "Ni", "Ni", "Ni", "Ni", "Ni", "Ni", "Ni", "Ni", "Ni", "Ni", "Ni", "Ni", "Ni", "Ni", "Ni", "Ni", "Ni", "Ni", "Ni", "Ni", "Ni", "Ni", "Ni", "Ni", "Ni", "Ni", "Ni", "Ni", "Ni", "Ni", "Ni", "Ni", "Ni", "Ni", "Ni", "Ni", "Ni", "Ni", "Ni", "Ni", "Ni", "Ni", "Ni", "Ni", "Ni", "Ni", "Ni", "Ni", "Ni", "Ni", "Ni", "Ni", "Ni", "Ni", "Ni", "Ni", "Ni", "Ni", "Ni", "Ni", "Ni", "Ni", "Ni", "Ni", "Ni", "Ni", "Ni", "Ni", "Ni", "Ni", "Ni", "Ni", "Ni", "Ni", "Ni", "Ni", "Ni", "Ni", "Ni", "Ni", "Ni", "Ni", "Ni", "Ni", "Ni", "Ni", "Ni", "Ni", "Ni", "Ni", "Ni", "Ni", "Ni", "Ni", "Ni", "Ni", "Ni", "Ni", "Ni", "Ni", "Ni", "Ni"], "cell": [[10.4352, 0.0, 0.0], [0.0, 10.4352, 0.0], [0.0, 0.0, 10.4352]], "positions": [[0.001141, 0.002503, 0.005775], [0.001141, 1.761378, 1.76465], [1.760016, 0.002503, 1.76465], [1.760016, 1.761378, 0.005775], [0.001141, 0.002503, 3.495552], [0.001141, 1.743842, 5.223375], [1.74248, 0.002503, 5.223375], [1.743084, 1.744445, 3.487935], [0.001141, 0.002503, 6.951198], [0.001141, 1.761378, 8.6821], [1.760016, 0.002503, 8.6821], [1.743084, 1.744445, 6.958815], [0.001141, 3.49228, 0.005775], [0.001141, 5.220103, 1.747114], [1.743084, 3.484663, 1.747717], [1.74248, 5.220103, 0.005775], [0.001141, 3.496732, 3.500004], [0.001141, 5.220103, 5.223375], [1.74331, 3.48172, 5.223375], [1.74331, 5.220103, 3.484992], [0.001141, 3.496732, 6.946746], [0.001141, 5.220103, 8.699636], [1.743084, 3.484663, 8.699033], [1.74331, 5.220103, 6.961758], [0.001141, 6.947926, 0.005775], [0.001141, 8.678828, 1.76465], [1.743084, 6.955543, 1.747717], [1.760016, 8.678828, 0.005775], [0.001141, 6.943474, 3.500004], [0.001141, 8.696364, 5.223375], [1.74331, 6.958486, 5.223375], [1.743084, 8.695761, 3.487935], [0.001141, 6.943474, 6.946746], [0.001141, 8.678828, 8.6821], [1.743084, 6.955543, 8.699033], [1.743084, 8.695761, 6.958815], [3.490918, 0.002503, 0.005775], [3.483301, 1.744445, 1.747717], [5.218741, 0.002503, 1.747114], [5.218741, 1.743842, 0.005775], [3.49537, 0.002503, 3.500004], [3.480358, 1.744672, 5.223375], [5.218741, 0.002503, 5.223375], [5.218741, 1.744672, 3.484992], [3.49537, 0.002503, 6.946746], [3.483301, 1.744445, 8.699033], [5.218741, 0.002503, 8.699636], [5.218741, 1.744672, 6.961758], [3.49537, 3.496732, 0.005775], [3.480358, 5.220103, 1.747944], [5.218741, 3.48172, 1.747944], [5.218741, 5.220103, 0.005775], [3.481627, 3.482988, 3.48626], [3.481099, 5.220103, 5.223375], [5.218741, 3.482461, 5.223375], [5.218741, 5.220103, 3.485733], [3.481627, 3.482988, 6.96049], [3.480358, 5.220103, 8.698806], [5.218741, 3.48172, 8.698806], [5.218741, 5.220103, 6.961017], [3.49537, 6.943474, 0.005775], [3.483301, 8.695761, 1.747717], [5.218741, 6.958486, 1.747944], [5.218741, 8.696364, 0.005775], [3.481627, 6.957218, 3.48626], [3.480358, 8.695534, 5.223375], [5.218741, 6.957745, 5.223375], [5.218741, 8.695534, 3.484992], [3.481627, 6.957218, 6.96049], [3.483301, 8.695761, 8.699033], [5.218741, 6.958486, 8.698806], [5.218741, 8.695534, 6.961758], [6.946564, 0.002503, 0.005775], [6.954181, 1.744445, 1.747717], [8.677466, 0.002503, 1.76465], [8.677466, 1.761378, 0.005775], [6.942112, 0.002503, 3.500004], [6.957124, 1.744672, 5.223375], [8.695003, 0.002503, 5.223375], [8.694399, 1.744445, 3.487935], [6.942112, 0.002503, 6.946746], [6.954181, 1.744445, 8.699033], [8.677466, 0.002503, 8.6821], [8.694399, 1.744445, 6.958815], [6.942112, 3.496732, 0.005775], [6.957124, 5.220103, 1.747944], [8.694399, 3.484663, 1.747717], [8.695003, 5.220103, 0.005775], [6.955856, 3.482988, 3.48626], [6.956384, 5.220103, 5.223375], [8.694172, 3.48172, 5.223375], [8.694172, 5.220103, 3.484992], [6.955856, 3.482988, 6.96049], [6.957124, 5.220103, 8.698806], [8.694399, 3.484663, 8.699033], [8.694172, 5.220103, 6.961758], [6.942112, 6.943474, 0.005775], [6.954181, 8.695761, 1.747717], [8.694399, 6.955543, 1.747717], [8.677466, 8.678828, 0.005775], [6.955856, 6.957218, 3.48626], [6.957124, 8.695534, 5.223375], [8.694172, 6.958486, 5.223375], [8.694399, 8.695761, 3.487935], [6.955856, 6.957218, 6.96049], [6.954181, 8.695761, 8.699033], [8.694399, 6.955543, 8.699033], [8.694399, 8.695761, 6.958815]]}}, {"cell": "clean Σ5(210) tilt boundary", "dft_version": "0.2.0", "k_mesh": [5, 4, 2], "energy_eV": -514375.4687607335, "stress_GPa": [[2.1371, 0.0001, -0.1348], [0.0001, 3.2277, -0.0637], [-0.1348, -0.0637, -0.5934]], "total_site_moment_bohr_magnetons": 72.12, "start_made_by": "relaxation in the learned potential PET-OMat", "start_angstrom": {"symbols": ["Ni", "Ni", "Ni", "Ni", "Ni", "Ni", "Ni", "Ni", "Ni", "Ni", "Ni", "Ni", "Ni", "Ni", "Ni", "Ni", "Ni", "Ni", "Ni", "Ni", "Ni", "Ni", "Ni", "Ni", "Ni", "Ni", "Ni", "Ni", "Ni", "Ni", "Ni", "Ni", "Ni", "Ni", "Ni", "Ni", "Ni", "Ni", "Ni", "Ni", "Ni", "Ni", "Ni", "Ni", "Ni", "Ni", "Ni", "Ni", "Ni", "Ni", "Ni", "Ni", "Ni", "Ni", "Ni", "Ni", "Ni", "Ni", "Ni", "Ni", "Ni", "Ni", "Ni", "Ni", "Ni", "Ni", "Ni", "Ni", "Ni", "Ni", "Ni", "Ni", "Ni", "Ni", "Ni", "Ni", "Ni", "Ni", "Ni", "Ni", "Ni", "Ni", "Ni", "Ni", "Ni", "Ni", "Ni", "Ni"], "cell": [[6.9568, 0.0, 0.0], [0.0, 7.777939, -0.0], [-0.028987, 1.490772, 17.769768]], "positions": [[1.725689, 1.976491, 14.00694], [3.465594, 3.524766, 14.529342], [1.725414, 5.067471, 15.390601], [1.724205, 2.766764, 16.230009], [3.46329, 4.294978, 16.908952], [6.940482, 1.99427, 17.748361], [1.750888, 2.046204, 0.839851], [3.490792, 3.594479, 1.362253], [3.485547, 1.214253, 2.464736], [1.741833, 2.018969, 4.109696], [1.741341, 7.460923, 3.548519], [6.948535, 8.245686, 12.904457], [1.735941, 1.999016, 11.820674], [3.474649, 3.552001, 11.259497], [3.475516, 1.204352, 10.425096], [1.737266, 2.798121, 9.601908], [1.737673, 8.230225, 8.861344], [3.477462, 2.002513, 8.084547], [1.73902, 3.568457, 7.284646], [1.739609, 1.229714, 6.507849], [3.479215, 2.772849, 5.767285], [3.480165, 0.477648, 4.944097], [3.464889, 5.86546, 14.00694], [5.204794, 7.413736, 14.529342], [3.464614, 8.956441, 15.390601], [3.463405, 6.655733, 16.230009], [5.20249, 8.183947, 16.908952], [1.722882, 5.88324, 17.748361], [3.490088, 5.935173, 0.839851], [5.229992, 7.483448, 1.362253], [5.224747, 5.103223, 2.464736], [3.481033, 5.907939, 4.109696], [3.480541, 3.571954, 3.548519], [1.730935, 4.356716, 12.904457], [3.475141, 5.887986, 11.820674], [5.213849, 7.44097, 11.259497], [5.214716, 5.093322, 10.425096], [3.476466, 6.68709, 9.601908], [3.476873, 4.341256, 8.861344], [5.216662, 5.891482, 8.084547], [3.47822, 7.457426, 7.284646], [3.478809, 5.118683, 6.507849], [5.218415, 6.661819, 5.767285], [5.219365, 4.366617, 4.944097], [5.204089, 1.976491, 14.00694], [6.943994, 3.524766, 14.529342], [5.203814, 5.067471, 15.390601], [5.202605, 2.766764, 16.230009], [6.94169, 4.294978, 16.908952], [3.462082, 1.99427, 17.748361], [5.229288, 2.046204, 0.839851], [6.969192, 3.594479, 1.362253], [6.963947, 1.214253, 2.464736], [5.220233, 2.018969, 4.109696], [5.219741, 7.460923, 3.548519], [3.470135, 8.245686, 12.904457], [5.214341, 1.999016, 11.820674], [6.953049, 3.552001, 11.259497], [6.953916, 1.204352, 10.425096], [5.215666, 2.798121, 9.601908], [5.216073, 8.230225, 8.861344], [6.955862, 2.002513, 8.084547], [5.21742, 3.568457, 7.284646], [5.218009, 1.229714, 6.507849], [6.957615, 2.772849, 5.767285], [6.958565, 0.477648, 4.944097], [6.943289, 5.86546, 14.00694], [1.726394, 7.413736, 14.529342], [6.943014, 8.956441, 15.390601], [6.941805, 6.655733, 16.230009], [1.72409, 8.183947, 16.908952], [5.201282, 5.88324, 17.748361], [6.968488, 5.935173, 0.839851], [1.751592, 7.483448, 1.362253], [1.746347, 5.103223, 2.464736], [6.959433, 5.907939, 4.109696], [6.958941, 3.571954, 3.548519], [5.209335, 4.356716, 12.904457], [6.953541, 5.887986, 11.820674], [1.735449, 7.44097, 11.259497], [1.736316, 5.093322, 10.425096], [6.954866, 6.68709, 9.601908], [6.955273, 4.341256, 8.861344], [1.738262, 5.891482, 8.084547], [6.95662, 7.457426, 7.284646], [6.957209, 5.118683, 6.507849], [1.740015, 6.661819, 5.767285], [1.740965, 4.366617, 4.944097]]}, "relaxed_by_dft_angstrom": {"symbols": ["Ni", "Ni", "Ni", "Ni", "Ni", "Ni", "Ni", "Ni", "Ni", "Ni", "Ni", "Ni", "Ni", "Ni", "Ni", "Ni", "Ni", "Ni", "Ni", "Ni", "Ni", "Ni", "Ni", "Ni", "Ni", "Ni", "Ni", "Ni", "Ni", "Ni", "Ni", "Ni", "Ni", "Ni", "Ni", "Ni", "Ni", "Ni", "Ni", "Ni", "Ni", "Ni", "Ni", "Ni", "Ni", "Ni", "Ni", "Ni", "Ni", "Ni", "Ni", "Ni", "Ni", "Ni", "Ni", "Ni", "Ni", "Ni", "Ni", "Ni", "Ni", "Ni", "Ni", "Ni", "Ni", "Ni", "Ni", "Ni", "Ni", "Ni", "Ni", "Ni", "Ni", "Ni", "Ni", "Ni", "Ni", "Ni", "Ni", "Ni", "Ni", "Ni", "Ni", "Ni", "Ni", "Ni", "Ni", "Ni"], "cell": [[6.9568, 0.0, 0.0], [0.0, 7.777939, 0.0], [-0.028987, 1.490772, 17.769768]], "positions": [[1.725985, 1.972552, 14.000252], [3.465675, 3.532944, 14.53777], [1.725301, 5.07047, 15.395501], [1.724402, 2.764962, 16.223142], [3.463093, 4.296779, 16.915819], [6.940594, 1.991271, 17.74346], [1.750807, 2.038026, 0.831423], [3.490496, 3.598417, 1.368941], [3.485881, 1.221099, 2.466996], [1.742325, 2.009432, 4.12137], [1.741879, 7.462393, 3.549347], [6.948201, 8.238841, 12.902197], [1.735403, 1.997546, 11.819846], [3.474157, 3.561537, 11.247823], [3.475233, 1.210341, 10.416541], [1.736974, 2.797215, 9.600503], [1.737571, 8.229402, 8.856808], [3.477402, 2.004237, 8.085435], [1.739079, 3.566733, 7.283758], [1.739711, 1.230537, 6.512385], [3.479508, 2.773755, 5.76869], [3.480449, 0.471659, 4.952652], [3.465185, 5.861522, 14.000252], [5.204875, 7.421913, 14.53777], [3.464501, 8.95944, 15.395501], [3.463602, 6.653932, 16.223142], [5.202293, 8.185749, 16.915819], [1.722994, 5.880241, 17.74346], [3.490007, 5.926995, 0.831423], [5.229696, 7.487387, 1.368941], [5.225081, 5.110068, 2.466996], [3.481525, 5.898402, 4.12137], [3.481079, 3.573424, 3.549347], [1.730601, 4.349871, 12.902197], [3.474603, 5.886515, 11.819846], [5.213357, 7.450507, 11.247823], [5.214433, 5.09931, 10.416541], [3.476174, 6.686184, 9.600503], [3.476771, 4.340433, 8.856808], [5.216602, 5.893207, 8.085435], [3.478279, 7.455702, 7.283758], [3.478911, 5.119506, 6.512385], [5.218708, 6.662724, 5.76869], [5.219649, 4.360629, 4.952652], [5.204385, 1.972552, 14.000252], [6.944075, 3.532944, 14.53777], [5.203701, 5.07047, 15.395501], [5.202802, 2.764962, 16.223142], [6.941493, 4.296779, 16.915819], [3.462194, 1.991271, 17.74346], [5.229207, 2.038026, 0.831423], [6.968896, 3.598417, 1.368941], [6.964281, 1.221099, 2.466996], [5.220725, 2.009432, 4.12137], [5.220279, 7.462393, 3.549347], [3.469801, 8.238841, 12.902197], [5.213803, 1.997546, 11.819846], [6.952557, 3.561537, 11.247823], [6.953633, 1.210341, 10.416541], [5.215374, 2.797215, 9.600503], [5.215971, 8.229402, 8.856808], [6.955802, 2.004237, 8.085435], [5.217479, 3.566733, 7.283758], [5.218111, 1.230537, 6.512385], [6.957908, 2.773755, 5.76869], [6.958849, 0.471659, 4.952652], [6.943585, 5.861522, 14.000252], [1.726475, 7.421913, 14.53777], [6.942901, 8.95944, 15.395501], [6.942002, 6.653932, 16.223142], [1.723893, 8.185749, 16.915819], [5.201394, 5.880241, 17.74346], [6.968407, 5.926995, 0.831423], [1.751296, 7.487387, 1.368941], [1.746681, 5.110068, 2.466996], [6.959925, 5.898402, 4.12137], [6.959479, 3.573424, 3.549347], [5.209001, 4.349871, 12.902197], [6.953003, 5.886515, 11.819846], [1.734957, 7.450507, 11.247823], [1.736033, 5.09931, 10.416541], [6.954574, 6.686184, 9.600503], [6.955171, 4.340433, 8.856808], [1.738202, 5.893207, 8.085435], [6.956679, 7.455702, 7.283758], [6.957311, 5.119506, 6.512385], [1.740308, 6.662724, 5.76869], [1.741249, 4.360629, 4.952652]]}}, {"cell": "Σ5(210) tilt boundary with one Tc", "site": "in place of one Ni, 0.0 Å from site 3, 12 neighbours at 2.57–2.65 Å and the next at 3.42, +1.4 µB", "energy_from_the_grain_eV": -0.314, "dft_version": "0.2.0", "k_mesh": [5, 4, 2], "energy_eV": -513939.60392569203, "stress_GPa": [[1.4278, 0.0004, -0.1399], [0.0004, 2.6477, -0.0811], [-0.1399, -0.0811, -1.4978]], "total_site_moment_bohr_magnetons": 72.19, "start_made_by": "relaxation in the learned potential PET-OMat", "start_angstrom": {"symbols": ["Ni", "Ni", "Ni", "Ni", "Ni", "Ni", "Ni", "Ni", "Ni", "Ni", "Ni", "Ni", "Ni", "Ni", "Ni", "Ni", "Ni", "Ni", "Ni", "Ni", "Ni", "Ni", "Ni", "Ni", "Ni", "Ni", "Ni", "Ni", "Ni", "Ni", "Ni", "Ni", "Ni", "Ni", "Ni", "Ni", "Ni", "Ni", "Ni", "Ni", "Ni", "Ni", "Ni", "Ni", "Ni", "Ni", "Ni", "Ni", "Ni", "Ni", "Ni", "Ni", "Ni", "Ni", "Ni", "Tc", "Ni", "Ni", "Ni", "Ni", "Ni", "Ni", "Ni", "Ni", "Ni", "Ni", "Ni", "Ni", "Ni", "Ni", "Ni", "Ni", "Ni", "Ni", "Ni", "Ni", "Ni", "Ni", "Ni", "Ni", "Ni", "Ni", "Ni", "Ni", "Ni", "Ni", "Ni", "Ni"], "cell": [[6.9568, 0.0, 0.0], [0.0, 7.777939, 0.0], [-0.028987, 1.490772, 17.769768]], "positions": [[1.717743, 1.990655, 14.017475], [3.465844, 3.536987, 14.544342], [1.729559, 5.080203, 15.408257], [1.727385, 2.772218, 16.235808], [3.463724, 4.301476, 16.925144], [6.941148, 2.001058, 17.757253], [1.751448, 2.0458, 0.84461], [3.490254, 3.606439, 1.376371], [3.48492, 1.225479, 2.480411], [1.740445, 2.008623, 4.12552], [1.74133, 7.460156, 3.556377], [6.949339, 8.249307, 12.908511], [1.72674, 2.005709, 11.814017], [3.474212, 3.555873, 11.2545], [3.474817, 1.195764, 10.415745], [1.73945, 2.793703, 9.599851], [1.737001, 8.224714, 8.851004], [3.477388, 2.002256, 8.078292], [1.73951, 3.562309, 7.284492], [1.739481, 1.228891, 6.511809], [3.479368, 2.77323, 5.766754], [3.479946, 0.470753, 4.95597], [3.464934, 5.886807, 14.01372], [5.223069, 7.432224, 14.554784], [3.464853, 8.953454, 15.407138], [3.464197, 6.657088, 16.244361], [5.202659, 8.191731, 16.933804], [1.726448, 5.886403, 17.757952], [3.490455, 5.937515, 0.847212], [5.22984, 7.497606, 1.379417], [5.224748, 5.111454, 2.47606], [3.481335, 5.897167, 4.126063], [3.48016, 3.571579, 3.554427], [1.733207, 4.352782, 12.907819], [3.474149, 5.900504, 11.817802], [5.228072, 7.451289, 11.246077], [5.210124, 5.099401, 10.414998], [3.475966, 6.678292, 9.591931], [3.476758, 4.333518, 8.858758], [5.213152, 5.88698, 8.082232], [3.478068, 7.454571, 7.282842], [3.478817, 5.116434, 6.514623], [5.218659, 6.660171, 5.771508], [5.21971, 4.359639, 4.955865], [5.213338, 1.991594, 14.017547], [6.944537, 3.555753, 14.556774], [5.200049, 5.080105, 15.407949], [5.200935, 2.772251, 16.236118], [6.941935, 4.302736, 16.925862], [3.46269, 2.002476, 17.761286], [5.228952, 2.045844, 0.845002], [6.969183, 3.607377, 1.375507], [6.96472, 1.223399, 2.475333], [5.221721, 2.008683, 4.12505], [5.219167, 7.460719, 3.556356], [3.468138, 8.243289, 12.909599], [5.221665, 2.005335, 11.814311], [6.952519, 3.575831, 11.240347], [6.953374, 1.2107, 10.405077], [5.212398, 2.793861, 9.600312], [5.2162, 8.224451, 8.851543], [6.955566, 2.001878, 8.083534], [5.216669, 3.56242, 7.28467], [5.217968, 1.228682, 6.511774], [6.957569, 2.772051, 5.770937], [6.958591, 0.469882, 4.955943], [6.943763, 5.869881, 14.009751], [1.709254, 7.432032, 14.555323], [6.943205, 8.970798, 15.419786], [6.942289, 6.653913, 16.248379], [1.724477, 8.191614, 16.933821], [5.198963, 5.886055, 17.758071], [6.968369, 5.935618, 0.845273], [1.751321, 7.49734, 1.379231], [1.746463, 5.112106, 2.476617], [6.959336, 5.897407, 4.125517], [6.958735, 3.572004, 3.553975], [5.2065, 4.352749, 12.90792], [6.952778, 5.88581, 11.820915], [1.719643, 7.450905, 11.244687], [1.740378, 5.09857, 10.415084], [6.95419, 6.674718, 9.587771], [6.955142, 4.335537, 8.857997], [1.74123, 5.886765, 8.082285], [6.956433, 7.452507, 7.284198], [6.957013, 5.116428, 6.514992], [1.739913, 6.660158, 5.771625], [1.740515, 4.359912, 4.955915]]}, "relaxed_by_dft_angstrom": {"symbols": ["Ni", "Ni", "Ni", "Ni", "Ni", "Ni", "Ni", "Ni", "Ni", "Ni", "Ni", "Ni", "Ni", "Ni", "Ni", "Ni", "Ni", "Ni", "Ni", "Ni", "Ni", "Ni", "Ni", "Ni", "Ni", "Ni", "Ni", "Ni", "Ni", "Ni", "Ni", "Ni", "Ni", "Ni", "Ni", "Ni", "Ni", "Ni", "Ni", "Ni", "Ni", "Ni", "Ni", "Ni", "Ni", "Ni", "Ni", "Ni", "Ni", "Ni", "Ni", "Ni", "Ni", "Ni", "Ni", "Tc", "Ni", "Ni", "Ni", "Ni", "Ni", "Ni", "Ni", "Ni", "Ni", "Ni", "Ni", "Ni", "Ni", "Ni", "Ni", "Ni", "Ni", "Ni", "Ni", "Ni", "Ni", "Ni", "Ni", "Ni", "Ni", "Ni", "Ni", "Ni", "Ni", "Ni", "Ni", "Ni"], "cell": [[6.9568, 0.0, 0.0], [0.0, 7.777939, 0.0], [-0.028987, 1.490772, 17.769768]], "positions": [[1.687593, 1.98366, 14.023926], [3.466111, 3.512122, 14.528316], [1.732981, 5.076472, 15.405472], [1.727692, 2.773749, 16.242734], [3.463395, 4.30072, 16.921368], [6.940805, 2.002957, 17.763617], [1.750393, 2.047361, 0.85127], [3.490713, 3.604029, 1.37584], [3.485911, 1.228018, 2.479598], [1.741052, 2.015217, 4.121613], [1.741799, 7.465979, 3.559201], [6.948522, 8.220274, 12.909013], [1.695129, 2.000761, 11.812132], [3.473811, 3.531963, 11.269288], [3.474947, 1.214551, 10.40344], [1.741108, 2.794558, 9.596346], [1.738063, 8.229322, 8.84102], [3.477139, 2.008501, 8.064834], [1.738898, 3.566328, 7.280348], [1.738592, 1.232042, 6.506917], [3.479315, 2.778027, 5.763143], [3.480219, 0.475949, 4.953434], [3.465111, 5.872775, 14.013549], [5.220817, 7.418327, 14.59513], [3.464858, 8.973811, 15.42337], [3.463822, 6.659005, 16.242354], [5.200935, 8.194926, 16.943827], [1.727686, 5.885372, 17.758363], [3.490161, 5.93744, 0.852037], [5.230949, 7.496895, 1.384628], [5.223335, 5.11175, 2.476577], [3.481317, 5.903342, 4.123841], [3.480943, 3.578372, 3.553805], [1.715798, 4.3455, 12.908321], [3.474542, 5.887351, 11.817346], [5.226976, 7.439114, 11.205325], [5.205953, 5.094874, 10.417609], [3.475998, 6.681583, 9.593974], [3.476417, 4.333745, 8.860385], [5.211338, 5.887983, 8.081996], [3.477964, 7.456292, 7.279086], [3.478624, 5.119805, 6.512229], [5.21868, 6.66272, 5.770596], [5.220082, 4.365248, 4.952602], [5.243997, 1.983906, 14.02417], [6.944375, 3.560977, 14.573118], [5.196557, 5.076549, 15.405367], [5.200023, 2.773842, 16.242798], [6.941749, 4.303894, 16.930376], [3.462366, 2.007981, 17.776646], [5.22996, 2.047362, 0.851197], [6.969073, 3.605928, 1.377869], [6.964301, 1.227082, 2.476566], [5.221734, 2.01522, 4.121685], [5.219881, 7.465936, 3.559151], [3.469597, 8.279551, 12.912111], [5.252689, 2.000182, 11.812575], [6.952132, 3.580467, 11.220949], [6.953142, 1.202423, 10.39162], [5.210538, 2.79447, 9.596491], [5.214862, 8.229316, 8.841108], [6.95551, 2.005509, 8.079251], [5.217116, 3.566301, 7.280389], [5.218703, 1.232014, 6.506947], [6.957667, 2.776969, 5.768743], [6.958591, 0.475683, 4.954282], [6.944016, 5.867615, 14.012912], [1.710985, 7.418666, 14.595001], [6.943303, 8.962179, 15.43581], [6.942358, 6.649401, 16.26227], [1.725855, 8.194997, 16.943855], [5.197148, 5.885383, 17.758373], [6.968608, 5.934105, 0.852912], [1.750479, 7.496936, 1.384685], [1.7484, 5.111701, 2.476564], [6.959757, 5.903267, 4.12158], [6.959296, 3.578038, 3.554473], [5.223881, 4.345661, 12.907939], [6.952741, 5.883554, 11.818341], [1.720918, 7.438972, 11.204506], [1.743939, 5.094862, 10.417694], [6.954098, 6.669272, 9.575222], [6.954875, 4.337293, 8.85166], [1.742824, 5.888027, 8.082072], [6.956396, 7.453662, 7.2784], [6.957077, 5.118514, 6.511225], [1.739782, 6.662706, 5.770592], [1.740433, 4.365198, 4.952556]]}}, {"cell": "Σ5(210) tilt boundary with one Tc", "site": "in place of one Ni, 0.2 Å from site 2, 11 neighbours at 2.44–2.69 Å and the next at 3.06, +1.2 µB", "energy_from_the_grain_eV": -0.19, "dft_version": "0.2.0", "k_mesh": [5, 4, 2], "energy_eV": -513939.4871479877, "stress_GPa": [[1.2587, -0.0005, -0.1371], [-0.0005, 2.3265, -0.3495], [-0.1371, -0.3495, -0.9708]], "total_site_moment_bohr_magnetons": 72.12, "start_made_by": "relaxation in the learned potential PET-OMat", "start_angstrom": {"symbols": ["Ni", "Ni", "Ni", "Ni", "Ni", "Ni", "Ni", "Ni", "Ni", "Ni", "Ni", "Ni", "Ni", "Ni", "Ni", "Ni", "Ni", "Ni", "Ni", "Ni", "Ni", "Ni", "Ni", "Ni", "Ni", "Ni", "Ni", "Ni", "Ni", "Ni", "Ni", "Tc", "Ni", "Ni", "Ni", "Ni", "Ni", "Ni", "Ni", "Ni", "Ni", "Ni", "Ni", "Ni", "Ni", "Ni", "Ni", "Ni", "Ni", "Ni", "Ni", "Ni", "Ni", "Ni", "Ni", "Ni", "Ni", "Ni", "Ni", "Ni", "Ni", "Ni", "Ni", "Ni", "Ni", "Ni", "Ni", "Ni", "Ni", "Ni", "Ni", "Ni", "Ni", "Ni", "Ni", "Ni", "Ni", "Ni", "Ni", "Ni", "Ni", "Ni", "Ni", "Ni", "Ni", "Ni", "Ni", "Ni"], "cell": [[6.9568, 0.0, 0.0], [0.0, 7.777939, 0.0], [-0.028987, 1.490772, 17.769768]], "positions": [[1.724947, 1.966728, 14.005028], [3.465531, 3.529367, 14.536041], [1.726643, 5.066952, 15.398977], [1.727195, 2.760147, 16.222431], [3.462941, 4.292775, 16.916038], [6.9408, 1.992465, 17.737691], [1.761844, 2.03144, 0.822879], [3.490245, 3.587817, 1.3739], [3.486293, 1.186381, 2.462964], [1.734663, 2.011706, 4.141374], [1.70545, 7.483407, 3.545473], [6.948055, 8.239486, 12.909643], [1.733913, 2.004379, 11.826981], [3.474426, 3.566998, 11.264411], [3.47573, 1.21794, 10.42807], [1.738739, 2.808807, 9.610584], [1.741354, 8.239269, 8.873963], [3.477495, 2.017624, 8.100266], [1.741057, 3.579304, 7.294114], [1.746226, 1.240714, 6.534082], [3.479425, 2.785179, 5.789002], [3.480451, 0.48417, 4.959389], [3.464571, 5.860955, 14.007888], [5.204941, 7.417334, 14.541985], [3.464176, 8.952991, 15.39826], [3.463539, 6.651175, 16.235782], [5.198505, 8.180473, 16.919207], [1.724919, 5.87591, 17.748686], [3.489259, 5.926564, 0.882743], [5.24504, 7.487551, 1.365423], [5.257219, 5.101428, 2.46519], [3.48008, 5.916189, 4.042165], [3.480611, 3.540673, 3.554493], [1.729277, 4.352489, 12.908999], [3.474942, 5.891824, 11.829024], [5.213818, 7.456346, 11.258639], [5.213235, 5.107615, 10.42289], [3.476377, 6.692549, 9.611015], [3.4769, 4.351326, 8.866262], [5.213623, 5.90463, 8.09023], [3.478467, 7.469413, 7.298267], [3.478672, 5.141446, 6.487569], [5.222588, 6.677786, 5.777319], [5.22784, 4.359047, 4.958964], [5.2042, 1.966588, 14.005192], [6.943912, 3.527964, 14.538745], [5.201727, 5.067079, 15.399201], [5.200042, 2.760334, 16.222345], [6.941582, 4.293441, 16.911374], [3.462163, 1.980095, 17.74489], [5.217902, 2.031757, 0.822592], [6.968412, 3.576459, 1.361896], [6.963848, 1.262809, 2.456808], [5.227788, 2.01163, 4.140892], [5.25597, 7.482015, 3.545236], [3.46993, 8.241316, 12.909992], [5.215927, 2.004539, 11.826929], [6.953002, 3.569384, 11.253906], [6.954134, 1.217761, 10.425836], [5.214003, 2.808748, 9.610488], [5.212627, 8.239458, 8.873929], [6.955988, 2.014957, 8.098868], [5.215657, 3.579227, 7.293921], [5.211561, 1.241067, 6.534036], [6.957886, 2.773703, 5.789064], [6.958415, 0.48578, 4.983843], [6.942997, 5.85659, 14.005903], [1.726066, 7.41734, 14.542153], [6.942709, 8.954444, 15.40022], [6.942205, 6.64927, 16.224775], [1.727623, 8.180517, 16.919587], [5.1995, 5.876227, 17.748696], [6.96804, 5.916267, 0.816318], [1.735228, 7.487223, 1.365974], [1.714297, 5.10074, 2.464363], [6.960363, 5.897986, 4.140807], [6.95886, 3.563122, 3.552994], [5.210489, 4.352926, 12.909034], [6.953087, 5.892044, 11.826537], [1.735161, 7.456339, 11.259002], [1.738183, 5.108041, 10.422786], [6.954711, 6.693952, 9.609437], [6.955379, 4.350742, 8.866548], [1.74151, 5.904817, 8.090102], [6.956683, 7.471853, 7.308806], [6.957344, 5.129179, 6.52731], [1.736472, 6.677646, 5.776991], [1.732629, 4.358215, 4.959234]]}, "relaxed_by_dft_angstrom": {"symbols": ["Ni", "Ni", "Ni", "Ni", "Ni", "Ni", "Ni", "Ni", "Ni", "Ni", "Ni", "Ni", "Ni", "Ni", "Ni", "Ni", "Ni", "Ni", "Ni", "Ni", "Ni", "Ni", "Ni", "Ni", "Ni", "Ni", "Ni", "Ni", "Ni", "Ni", "Ni", "Tc", "Ni", "Ni", "Ni", "Ni", "Ni", "Ni", "Ni", "Ni", "Ni", "Ni", "Ni", "Ni", "Ni", "Ni", "Ni", "Ni", "Ni", "Ni", "Ni", "Ni", "Ni", "Ni", "Ni", "Ni", "Ni", "Ni", "Ni", "Ni", "Ni", "Ni", "Ni", "Ni", "Ni", "Ni", "Ni", "Ni", "Ni", "Ni", "Ni", "Ni", "Ni", "Ni", "Ni", "Ni", "Ni", "Ni", "Ni", "Ni", "Ni", "Ni", "Ni", "Ni", "Ni", "Ni", "Ni", "Ni"], "cell": [[6.9568, 0.0, 0.0], [0.0, 7.777939, 0.0], [-0.028987, 1.490772, 17.769768]], "positions": [[1.725252, 1.959545, 14.008336], [3.465529, 3.520682, 14.536811], [1.726619, 5.055328, 15.396875], [1.725878, 2.748046, 16.226371], [3.46281, 4.280338, 16.918447], [6.940551, 1.977671, 17.749928], [1.76704, 2.013071, 0.824226], [3.490522, 3.571769, 1.380603], [3.48612, 1.164095, 2.469531], [1.727181, 2.033489, 4.144142], [1.650878, 7.530955, 3.559625], [6.948094, 8.237694, 12.912486], [1.734108, 2.006849, 11.829973], [3.474195, 3.568771, 11.260253], [3.475305, 1.218853, 10.431132], [1.736884, 2.812035, 9.612225], [1.739218, 8.244448, 8.874924], [3.477475, 2.025316, 8.105658], [1.741967, 3.591216, 7.295996], [1.75158, 1.252831, 6.536566], [3.479459, 2.803731, 5.792412], [3.480496, 0.508449, 4.953362], [3.465049, 5.851737, 14.007912], [5.205439, 7.408833, 14.539885], [3.464289, 8.943792, 15.397786], [3.463244, 6.638767, 16.232214], [5.196363, 8.168979, 16.918419], [1.724121, 5.859267, 17.745115], [3.489692, 5.903109, 0.873368], [5.235958, 7.458805, 1.378279], [5.302117, 5.082629, 2.430172], [3.482198, 5.96286, 3.93686], [3.480709, 3.526639, 3.555402], [1.731342, 4.350938, 12.907644], [3.474724, 5.893949, 11.828865], [5.213601, 7.457557, 11.260456], [5.215208, 5.109776, 10.425332], [3.476237, 6.697229, 9.611303], [3.476828, 4.355555, 8.874762], [5.212905, 5.910728, 8.091247], [3.478313, 7.476997, 7.296298], [3.479141, 5.152438, 6.499098], [5.220514, 6.690289, 5.778289], [5.216882, 4.372035, 4.961461], [5.204893, 1.959514, 14.008358], [6.943944, 3.519181, 14.534505], [5.20203, 5.055304, 15.396855], [5.200841, 2.748013, 16.226359], [6.941375, 4.276926, 16.906732], [3.461795, 1.964979, 17.746904], [5.212492, 2.013123, 0.823657], [6.968133, 3.550485, 1.355898], [6.963964, 1.27273, 2.444106], [5.235431, 2.033651, 4.143797], [5.311653, 7.531271, 3.559301], [3.469713, 8.238546, 12.910335], [5.215314, 2.006895, 11.829991], [6.952628, 3.570153, 11.257489], [6.953704, 1.220865, 10.429973], [5.215642, 2.812046, 9.612227], [5.214417, 8.24445, 8.874934], [6.955861, 2.021507, 8.099944], [5.214724, 3.591167, 7.296006], [5.206324, 1.25285, 6.536524], [6.95792, 2.789553, 5.794852], [6.958838, 0.509866, 5.01869], [6.943465, 5.848048, 14.006911], [1.725604, 7.408857, 14.539965], [6.942752, 8.945437, 15.404278], [6.941829, 6.63788, 16.221933], [1.72938, 8.168911, 16.918713], [5.199667, 5.85946, 17.744724], [6.96808, 5.903126, 0.798326], [1.744691, 7.458284, 1.379005], [1.669291, 5.081612, 2.430456], [6.959772, 5.903592, 4.153663], [6.959825, 3.585729, 3.559368], [5.20816, 4.350902, 12.907668], [6.953127, 5.895202, 11.828627], [1.734811, 7.457526, 11.260438], [1.735453, 5.109735, 10.425369], [6.954649, 6.69734, 9.613116], [6.955268, 4.356672, 8.867068], [1.742072, 5.910712, 8.091199], [6.95671, 7.478646, 7.319146], [6.957306, 5.1391, 6.524459], [1.738687, 6.690206, 5.778204], [1.743963, 4.372215, 4.961739]]}}, {"cell": "Σ5(210) tilt boundary with one Tc", "site": "in place of one Ni, 0.0 Å from site 4, with like sites only 2.48 Å apart, 12 neighbours at 2.42–2.59 Å and the next at 3.33, +0.8 µB", "energy_from_the_grain_eV": -0.04, "dft_version": "0.2.0", "k_mesh": [5, 4, 2], "energy_eV": -513939.33353577816, "stress_GPa": [[1.2417, -0.0005, -0.1326], [-0.0005, 2.3538, -0.0379], [-0.1326, -0.0379, -1.2814]], "total_site_moment_bohr_magnetons": 70.87, "start_made_by": "relaxation in the learned potential PET-OMat", "start_angstrom": {"symbols": ["Ni", "Ni", "Tc", "Ni", "Ni", "Ni", "Ni", "Ni", "Ni", "Ni", "Ni", "Ni", "Ni", "Ni", "Ni", "Ni", "Ni", "Ni", "Ni", "Ni", "Ni", "Ni", "Ni", "Ni", "Ni", "Ni", "Ni", "Ni", "Ni", "Ni", "Ni", "Ni", "Ni", "Ni", "Ni", "Ni", "Ni", "Ni", "Ni", "Ni", "Ni", "Ni", "Ni", "Ni", "Ni", "Ni", "Ni", "Ni", "Ni", "Ni", "Ni", "Ni", "Ni", "Ni", "Ni", "Ni", "Ni", "Ni", "Ni", "Ni", "Ni", "Ni", "Ni", "Ni", "Ni", "Ni", "Ni", "Ni", "Ni", "Ni", "Ni", "Ni", "Ni", "Ni", "Ni", "Ni", "Ni", "Ni", "Ni", "Ni", "Ni", "Ni", "Ni", "Ni", "Ni", "Ni", "Ni", "Ni"], "cell": [[6.9568, 0.0, 0.0], [0.0, 7.777939, 0.0], [-0.028987, 1.490772, 17.769768]], "positions": [[1.726302, 2.008633, 14.000741], [3.48327, 3.536854, 14.537207], [1.724446, 5.08107, 15.354578], [1.724722, 2.768763, 16.243128], [3.474449, 4.296574, 16.934257], [6.942436, 1.996916, 17.763794], [1.75064, 2.036988, 0.860764], [3.491739, 3.600502, 1.384223], [3.479234, 1.217206, 2.48586], [1.741667, 2.011234, 4.13282], [1.741525, 7.463734, 3.559487], [6.946092, 8.242387, 12.904964], [1.734949, 1.992913, 11.824108], [3.470647, 3.560241, 11.247149], [3.476295, 1.210273, 10.419824], [1.736865, 2.79545, 9.604477], [1.737379, 8.230818, 8.859411], [3.47772, 2.003663, 8.090161], [1.738881, 3.566068, 7.289214], [1.73933, 1.231849, 6.518781], [3.479933, 2.774268, 5.776337], [3.479769, 0.473592, 4.96146], [3.519309, 5.888038, 13.975347], [5.205182, 7.452298, 14.585306], [3.455804, 8.971082, 15.40894], [3.466007, 6.663391, 16.228731], [5.202614, 8.204368, 16.940002], [1.72334, 5.87067, 17.752449], [3.490365, 5.926621, 0.837889], [5.229615, 7.487124, 1.385243], [5.224535, 5.110922, 2.47837], [3.482385, 5.90015, 4.130654], [3.478455, 3.575409, 3.56045], [1.730636, 4.374006, 12.890005], [3.473647, 5.884987, 11.798639], [5.2136, 7.450254, 11.249121], [5.214309, 5.098012, 10.408707], [3.476072, 6.688747, 9.59555], [3.476643, 4.339522, 8.857336], [5.216428, 5.893891, 8.08594], [3.478033, 7.457234, 7.286395], [3.479125, 5.119909, 6.51732], [5.218526, 6.663254, 5.775983], [5.219187, 4.361336, 4.960265], [5.204997, 1.950039, 14.004389], [6.927415, 3.536872, 14.536808], [5.204481, 5.073612, 15.413219], [5.203381, 2.761818, 16.234681], [6.931279, 4.296284, 16.934829], [3.461472, 1.997449, 17.763449], [5.229679, 2.035003, 0.876275], [6.967705, 3.600998, 1.384802], [6.970322, 1.216082, 2.48575], [5.220421, 2.012055, 4.1264], [5.218896, 7.464281, 3.562472], [3.47255, 8.241857, 12.904684], [5.213317, 1.998625, 11.824875], [6.955887, 3.560285, 11.246285], [6.952572, 1.210223, 10.419971], [5.214987, 2.795794, 9.60441], [5.215829, 8.23023, 8.859058], [6.955134, 2.003898, 8.090425], [5.217141, 3.566731, 7.288896], [5.21795, 1.231631, 6.517099], [6.956824, 2.774186, 5.776571], [6.958627, 0.473461, 4.960876], [6.889655, 5.888182, 13.974485], [1.726445, 7.438004, 14.52367], [6.952331, 8.971147, 15.409574], [6.940685, 6.663285, 16.228516], [1.724722, 8.181079, 16.929734], [5.201975, 5.885825, 17.758117], [6.968688, 5.926928, 0.837699], [1.751809, 7.48213, 1.379233], [1.746266, 5.117899, 2.489342], [6.958169, 5.900573, 4.130158], [6.960343, 3.575806, 3.560707], [5.208836, 4.334343, 12.886811], [6.953287, 5.884695, 11.798665], [1.734755, 7.450964, 11.247006], [1.736183, 5.101058, 10.404016], [6.954284, 6.688676, 9.595712], [6.955129, 4.33961, 8.857337], [1.737857, 5.894653, 8.082991], [6.956311, 7.45748, 7.286318], [6.956636, 5.120054, 6.516924], [1.73995, 6.663813, 5.774267], [1.740941, 4.361513, 4.962976]]}, "relaxed_by_dft_angstrom": {"symbols": ["Ni", "Ni", "Tc", "Ni", "Ni", "Ni", "Ni", "Ni", "Ni", "Ni", "Ni", "Ni", "Ni", "Ni", "Ni", "Ni", "Ni", "Ni", "Ni", "Ni", "Ni", "Ni", "Ni", "Ni", "Ni", "Ni", "Ni", "Ni", "Ni", "Ni", "Ni", "Ni", "Ni", "Ni", "Ni", "Ni", "Ni", "Ni", "Ni", "Ni", "Ni", "Ni", "Ni", "Ni", "Ni", "Ni", "Ni", "Ni", "Ni", "Ni", "Ni", "Ni", "Ni", "Ni", "Ni", "Ni", "Ni", "Ni", "Ni", "Ni", "Ni", "Ni", "Ni", "Ni", "Ni", "Ni", "Ni", "Ni", "Ni", "Ni", "Ni", "Ni", "Ni", "Ni", "Ni", "Ni", "Ni", "Ni", "Ni", "Ni", "Ni", "Ni", "Ni", "Ni", "Ni", "Ni", "Ni", "Ni"], "cell": [[6.9568, 0.0, 0.0], [0.0, 7.777939, 0.0], [-0.028987, 1.490772, 17.769768]], "positions": [[1.725897, 2.029015, 14.004704], [3.502853, 3.534753, 14.521437], [1.725227, 5.076667, 15.357126], [1.724224, 2.760541, 16.250469], [3.485068, 4.290789, 16.943098], [6.94077, 1.994265, 17.761373], [1.750652, 2.035703, 0.866042], [3.495358, 3.598546, 1.385619], [3.482443, 1.214967, 2.484766], [1.74223, 2.011647, 4.127698], [1.741683, 7.460952, 3.557764], [6.945701, 8.245724, 12.902494], [1.73552, 1.991065, 11.826025], [3.473056, 3.555737, 11.243708], [3.475243, 1.207527, 10.419684], [1.736857, 2.794644, 9.604475], [1.737525, 8.229081, 8.858171], [3.477326, 2.003168, 8.089825], [1.738959, 3.56587, 7.288727], [1.739582, 1.231426, 6.517306], [3.479722, 2.774466, 5.77681], [3.479345, 0.474315, 4.959645], [3.527546, 5.90394, 13.975697], [5.204477, 7.455207, 14.586085], [3.45231, 8.970822, 15.405309], [3.473542, 6.67088, 16.240459], [5.202236, 8.212972, 16.941937], [1.723017, 5.873901, 17.76875], [3.489701, 5.926782, 0.846511], [5.229728, 7.484807, 1.388772], [5.224979, 5.109236, 2.483326], [3.482792, 5.900353, 4.130644], [3.478982, 3.575308, 3.562043], [1.731372, 4.370829, 12.864995], [3.47384, 5.880132, 11.799642], [5.213458, 7.445598, 11.249308], [5.214538, 5.096425, 10.407896], [3.475726, 6.68774, 9.595648], [3.476839, 4.339101, 8.857507], [5.216527, 5.893683, 8.085474], [3.478653, 7.457327, 7.286093], [3.479007, 5.119589, 6.517223], [5.218568, 6.663473, 5.777533], [5.219482, 4.362381, 4.959903], [5.20432, 1.946333, 13.99806], [6.906907, 3.534511, 14.521471], [5.203776, 5.077052, 15.412485], [5.202777, 2.760916, 16.230035], [6.91951, 4.290833, 16.943115], [3.461877, 1.994203, 17.761394], [5.229043, 2.027934, 0.881673], [6.963896, 3.598546, 1.385522], [6.967472, 1.215246, 2.484745], [5.220534, 2.011768, 4.126087], [5.220195, 7.462392, 3.565797], [3.472651, 8.244782, 12.902521], [5.21378, 1.999557, 11.819798], [6.953853, 3.555863, 11.244058], [6.953687, 1.207617, 10.419671], [5.215388, 2.793971, 9.602078], [5.215939, 8.229308, 8.86016], [6.955683, 2.003147, 8.089766], [5.217353, 3.566473, 7.289132], [5.217979, 1.231583, 6.516568], [6.95737, 2.774485, 5.776807], [6.959642, 0.474379, 4.959657], [6.88094, 5.90437, 13.975426], [1.726828, 7.447842, 14.502455], [6.954989, 8.970635, 15.405264], [6.931983, 6.670871, 16.240384], [1.723844, 8.175396, 16.92911], [5.201339, 5.88784, 17.760842], [6.968679, 5.926699, 0.846312], [1.751218, 7.48142, 1.378053], [1.746205, 5.11327, 2.498099], [6.958395, 5.900307, 4.130769], [6.961276, 3.575299, 3.562038], [5.208708, 4.351283, 12.886543], [6.954038, 5.880415, 11.7999], [1.735058, 7.448326, 11.248945], [1.73601, 5.099258, 10.402598], [6.95502, 6.687723, 9.595676], [6.954981, 4.339099, 8.857507], [1.738162, 5.894807, 8.083057], [6.956126, 7.457288, 7.286089], [6.956965, 5.119601, 6.517263], [1.740207, 6.664557, 5.773593], [1.741069, 4.361788, 4.963627]]}}, {"cell": "clean Σ9(221) tilt boundary", "dft_version": "0.2.0", "k_mesh": [5, 5, 2], "energy_eV": -561138.5082560682, "stress_GPa": [[1.4584, -0.0, 0.0], [-0.0, -0.1694, -0.0], [0.0, -0.0, -0.5328]], "total_site_moment_bohr_magnetons": 76.3, "start_made_by": "relaxation in the learned potential PET-OMat", "start_angstrom": {"symbols": ["Ni", "Ni", "Ni", "Ni", "Ni", "Ni", "Ni", "Ni", "Ni", "Ni", "Ni", "Ni", "Ni", "Ni", "Ni", "Ni", "Ni", "Ni", "Ni", "Ni", "Ni", "Ni", "Ni", "Ni", "Ni", "Ni", "Ni", "Ni", "Ni", "Ni", "Ni", "Ni", "Ni", "Ni", "Ni", "Ni", "Ni", "Ni", "Ni", "Ni", "Ni", "Ni", "Ni", "Ni", "Ni", "Ni", "Ni", "Ni", "Ni", "Ni", "Ni", "Ni", "Ni", "Ni", "Ni", "Ni", "Ni", "Ni", "Ni", "Ni", "Ni", "Ni", "Ni", "Ni", "Ni", "Ni", "Ni", "Ni", "Ni", "Ni", "Ni", "Ni", "Ni", "Ni", "Ni", "Ni", "Ni", "Ni", "Ni", "Ni", "Ni", "Ni", "Ni", "Ni", "Ni", "Ni", "Ni", "Ni", "Ni", "Ni", "Ni", "Ni", "Ni", "Ni", "Ni", "Ni"], "cell": [[7.378801, -0.0, -0.0], [0.0, 7.378801, -0.0], [0.0, 0.0, 19.057389]], "positions": [[3.07473, 4.954453, 14.376013], [4.304531, 1.265053, 15.427289], [3.07473, 3.251976, 15.909833], [4.304531, 5.379614, 16.408877], [3.07473, 7.372618, 17.054974], [4.304531, 2.057032, 17.678856], [3.07473, 4.133414, 18.191449], [4.304531, 6.157367, 18.790021], [0.61513, 0.814702, 0.331964], [1.84493, 2.904012, 0.885254], [0.61513, 4.940148, 1.484586], [1.84493, 6.964101, 2.083158], [0.61513, 1.661682, 2.595752], [1.84493, 3.724896, 3.219634], [0.61513, 5.717901, 3.86573], [1.84493, 0.466738, 4.364774], [1.84493, 6.941376, 13.893469], [3.07473, 1.690213, 13.394425], [1.84493, 3.683218, 12.748328], [3.07473, 5.746432, 12.124446], [1.84493, 0.444014, 11.611853], [3.07473, 2.467966, 11.013281], [1.84493, 4.504102, 10.413949], [3.07473, 6.593412, 9.860659], [1.84493, 1.250748, 9.261327], [3.07473, 3.2747, 8.662755], [1.84493, 5.351082, 8.150161], [3.07473, 0.035496, 7.526279], [1.84493, 2.0285, 6.880183], [3.07473, 4.156139, 6.381139], [1.84493, 6.143061, 5.898594], [3.07473, 2.453661, 4.847318], [5.534331, 4.954453, 14.376013], [6.764131, 1.265053, 15.427289], [5.534331, 3.251976, 15.909833], [6.764131, 5.379614, 16.408877], [5.534331, 7.372618, 17.054974], [6.764131, 2.057032, 17.678856], [5.534331, 4.133414, 18.191449], [6.764131, 6.157367, 18.790021], [3.07473, 0.814702, 0.331964], [4.304531, 2.904012, 0.885254], [3.07473, 4.940148, 1.484586], [4.304531, 6.964101, 2.083158], [3.07473, 1.661682, 2.595752], [4.304531, 3.724896, 3.219634], [3.07473, 5.717901, 3.86573], [4.304531, 0.466738, 4.364774], [4.304531, 6.941376, 13.893469], [5.534331, 1.690213, 13.394425], [4.304531, 3.683218, 12.748328], [5.534331, 5.746432, 12.124446], [4.304531, 0.444014, 11.611853], [5.534331, 2.467966, 11.013281], [4.304531, 4.504102, 10.413949], [5.534331, 6.593412, 9.860659], [4.304531, 1.250748, 9.261327], [5.534331, 3.2747, 8.662755], [4.304531, 5.351082, 8.150161], [5.534331, 0.035496, 7.526279], [4.304531, 2.0285, 6.880183], [5.534331, 4.156139, 6.381139], [4.304531, 6.143061, 5.898594], [5.534331, 2.453661, 4.847318], [0.61513, 4.954453, 14.376013], [1.84493, 1.265053, 15.427289], [0.61513, 3.251976, 15.909833], [1.84493, 5.379614, 16.408877], [0.61513, 7.372618, 17.054974], [1.84493, 2.057032, 17.678856], [0.61513, 4.133414, 18.191449], [1.84493, 6.157367, 18.790021], [5.534331, 0.814702, 0.331964], [6.764131, 2.904012, 0.885254], [5.534331, 4.940148, 1.484586], [6.764131, 6.964101, 2.083158], [5.534331, 1.661682, 2.595752], [6.764131, 3.724896, 3.219634], [5.534331, 5.717901, 3.86573], [6.764131, 0.466738, 4.364774], [6.764131, 6.941376, 13.893469], [0.61513, 1.690213, 13.394425], [6.764131, 3.683218, 12.748328], [0.61513, 5.746432, 12.124446], [6.764131, 0.444014, 11.611853], [0.61513, 2.467966, 11.013281], [6.764131, 4.504102, 10.413949], [0.61513, 6.593412, 9.860659], [6.764131, 1.250748, 9.261327], [0.61513, 3.2747, 8.662755], [6.764131, 5.351082, 8.150161], [0.61513, 0.035496, 7.526279], [6.764131, 2.0285, 6.880183], [0.61513, 4.156139, 6.381139], [6.764131, 6.143061, 5.898594], [0.61513, 2.453661, 4.847318]]}, "relaxed_by_dft_angstrom": {"symbols": ["Ni", "Ni", "Ni", "Ni", "Ni", "Ni", "Ni", "Ni", "Ni", "Ni", "Ni", "Ni", "Ni", "Ni", "Ni", "Ni", "Ni", "Ni", "Ni", "Ni", "Ni", "Ni", "Ni", "Ni", "Ni", "Ni", "Ni", "Ni", "Ni", "Ni", "Ni", "Ni", "Ni", "Ni", "Ni", "Ni", "Ni", "Ni", "Ni", "Ni", "Ni", "Ni", "Ni", "Ni", "Ni", "Ni", "Ni", "Ni", "Ni", "Ni", "Ni", "Ni", "Ni", "Ni", "Ni", "Ni", "Ni", "Ni", "Ni", "Ni", "Ni", "Ni", "Ni", "Ni", "Ni", "Ni", "Ni", "Ni", "Ni", "Ni", "Ni", "Ni", "Ni", "Ni", "Ni", "Ni", "Ni", "Ni", "Ni", "Ni", "Ni", "Ni", "Ni", "Ni", "Ni", "Ni", "Ni", "Ni", "Ni", "Ni", "Ni", "Ni", "Ni", "Ni", "Ni", "Ni"], "cell": [[7.378801, 0.0, 0.0], [0.0, 7.378801, 0.0], [0.0, 0.0, 19.057389]], "positions": [[3.07473, 4.957067, 14.374823], [4.304531, 1.267666, 15.428479], [3.07473, 3.258985, 15.918489], [4.304531, 5.375549, 16.419784], [3.07473, 7.376169, 17.06123], [4.304531, 2.056796, 17.678115], [3.07473, 4.130511, 18.196071], [4.304531, 6.160526, 18.795124], [0.61513, 0.817953, 0.330651], [1.84493, 2.90076, 0.886568], [0.61513, 4.936989, 1.479484], [1.84493, 6.967003, 2.078536], [0.61513, 1.661918, 2.596492], [1.84493, 3.721346, 3.213377], [0.61513, 5.721965, 3.854824], [1.84493, 0.459728, 4.356119], [1.84493, 6.948386, 13.884813], [3.07473, 1.686149, 13.383518], [1.84493, 3.686769, 12.742072], [3.07473, 5.746197, 12.125187], [1.84493, 0.441111, 11.607231], [3.07473, 2.471125, 11.008178], [1.84493, 4.507354, 10.415262], [3.07473, 6.590161, 9.859345], [1.84493, 1.247589, 9.266429], [3.07473, 3.277603, 8.667377], [1.84493, 5.351318, 8.149421], [3.07473, 0.031945, 7.532536], [1.84493, 2.032565, 6.891089], [3.07473, 4.149129, 6.389794], [1.84493, 6.140448, 5.899784], [3.07473, 2.451047, 4.846129], [5.534331, 4.957067, 14.374823], [6.764131, 1.267666, 15.428479], [5.534331, 3.258985, 15.918489], [6.764131, 5.375549, 16.419784], [5.534331, 7.376169, 17.06123], [6.764131, 2.056796, 17.678115], [5.534331, 4.130511, 18.196071], [6.764131, 6.160526, 18.795124], [3.07473, 0.817953, 0.330651], [4.304531, 2.90076, 0.886568], [3.07473, 4.936989, 1.479484], [4.304531, 6.967003, 2.078536], [3.07473, 1.661918, 2.596492], [4.304531, 3.721346, 3.213377], [3.07473, 5.721965, 3.854824], [4.304531, 0.459728, 4.356119], [4.304531, 6.948386, 13.884813], [5.534331, 1.686149, 13.383518], [4.304531, 3.686769, 12.742072], [5.534331, 5.746197, 12.125187], [4.304531, 0.441111, 11.607231], [5.534331, 2.471125, 11.008178], [4.304531, 4.507354, 10.415262], [5.534331, 6.590161, 9.859345], [4.304531, 1.247589, 9.266429], [5.534331, 3.277603, 8.667377], [4.304531, 5.351318, 8.149421], [5.534331, 0.031945, 7.532536], [4.304531, 2.032565, 6.891089], [5.534331, 4.149129, 6.389794], [4.304531, 6.140448, 5.899784], [5.534331, 2.451047, 4.846129], [0.61513, 4.957067, 14.374823], [1.84493, 1.267666, 15.428479], [0.61513, 3.258985, 15.918489], [1.84493, 5.375549, 16.419784], [0.61513, 7.376169, 17.06123], [1.84493, 2.056796, 17.678115], [0.61513, 4.130511, 18.196071], [1.84493, 6.160526, 18.795124], [5.534331, 0.817953, 0.330651], [6.764131, 2.90076, 0.886568], [5.534331, 4.936989, 1.479484], [6.764131, 6.967003, 2.078536], [5.534331, 1.661918, 2.596492], [6.764131, 3.721346, 3.213377], [5.534331, 5.721965, 3.854824], [6.764131, 0.459728, 4.356119], [6.764131, 6.948386, 13.884813], [0.61513, 1.686149, 13.383518], [6.764131, 3.686769, 12.742072], [0.61513, 5.746197, 12.125187], [6.764131, 0.441111, 11.607231], [0.61513, 2.471125, 11.008178], [6.764131, 4.507354, 10.415262], [0.61513, 6.590161, 9.859345], [6.764131, 1.247589, 9.266429], [0.61513, 3.277603, 8.667377], [6.764131, 5.351318, 8.149421], [0.61513, 0.031945, 7.532536], [6.764131, 2.032565, 6.891089], [0.61513, 4.149129, 6.389794], [6.764131, 6.140448, 5.899784], [0.61513, 2.451047, 4.846129]]}}, {"cell": "Σ9(221) tilt boundary with one Tc", "site": "in place of one Ni, 0.3 Å from site 2, with like sites only 2.46 Å apart, 11 neighbours at 2.31–2.71 Å and the next at 3.18, +1.0 µB", "energy_from_the_grain_eV": -0.183, "dft_version": "0.2.0", "k_mesh": [5, 5, 2], "energy_eV": -560702.5182890468, "stress_GPa": [[0.7575, -0.0, -0.0], [-0.0, -0.9556, 0.1529], [-0.0, 0.1529, -1.0398]], "total_site_moment_bohr_magnetons": 75.86, "start_made_by": "relaxation in the learned potential PET-OMat", "start_angstrom": {"symbols": ["Ni", "Ni", "Ni", "Ni", "Ni", "Ni", "Ni", "Ni", "Ni", "Ni", "Ni", "Ni", "Ni", "Ni", "Ni", "Ni", "Ni", "Ni", "Ni", "Ni", "Ni", "Ni", "Ni", "Ni", "Ni", "Ni", "Ni", "Ni", "Ni", "Ni", "Ni", "Ni", "Ni", "Ni", "Ni", "Ni", "Ni", "Ni", "Ni", "Ni", "Ni", "Ni", "Ni", "Ni", "Ni", "Ni", "Ni", "Ni", "Ni", "Ni", "Ni", "Ni", "Ni", "Ni", "Ni", "Ni", "Ni", "Ni", "Ni", "Ni", "Ni", "Ni", "Ni", "Ni", "Ni", "Ni", "Tc", "Ni", "Ni", "Ni", "Ni", "Ni", "Ni", "Ni", "Ni", "Ni", "Ni", "Ni", "Ni", "Ni", "Ni", "Ni", "Ni", "Ni", "Ni", "Ni", "Ni", "Ni", "Ni", "Ni", "Ni", "Ni", "Ni", "Ni", "Ni", "Ni"], "cell": [[7.378801, 0.0, 0.0], [0.0, 7.378801, 0.0], [0.0, 0.0, 19.057389]], "positions": [[3.076879, 4.979712, 14.381144], [4.305475, 1.240752, 15.455453], [3.076759, 3.251334, 15.906914], [4.305475, 5.379451, 16.433132], [3.08843, 7.371741, 17.114836], [4.305475, 2.064293, 17.6951], [3.081266, 4.130296, 18.204367], [4.305475, 6.150077, 18.826925], [0.616074, 0.817077, 0.33941], [1.845208, 2.899486, 0.887859], [0.616074, 4.930125, 1.495853], [1.844462, 6.96227, 2.090367], [0.616074, 1.661467, 2.600961], [1.845054, 3.71636, 3.22205], [0.616074, 5.716373, 3.871104], [1.845331, 0.460621, 4.359875], [1.851089, 6.966185, 13.822411], [3.083413, 1.707668, 13.394333], [1.844826, 3.703273, 12.75676], [3.077425, 5.755283, 12.116324], [1.844539, 0.465735, 11.598228], [3.075518, 2.490703, 11.016176], [1.847575, 4.517046, 10.41284], [3.076313, 6.60371, 9.857693], [1.84588, 1.265594, 9.270575], [3.076192, 3.290317, 8.668472], [1.846129, 5.362005, 8.149252], [3.075503, 0.046262, 7.537383], [1.845592, 2.045951, 6.89864], [3.076082, 4.158785, 6.388357], [1.845764, 6.151832, 5.908619], [3.074884, 2.449606, 4.856137], [5.53407, 4.979712, 14.381144], [6.72839, 1.181548, 15.443351], [5.534191, 3.251334, 15.906914], [6.76074, 5.376178, 16.433989], [5.522519, 7.371741, 17.114836], [6.765465, 2.06451, 17.671745], [5.529683, 4.130296, 18.204367], [6.766041, 6.149023, 18.817635], [3.077632, 0.81357, 0.352994], [4.305475, 2.89898, 0.898662], [3.074101, 4.92918, 1.49598], [4.305475, 6.956984, 2.104673], [3.075238, 1.66109, 2.605808], [4.305475, 3.717651, 3.226821], [3.074646, 5.716958, 3.870195], [4.305475, 0.46244, 4.365963], [4.305475, 6.96144, 13.874466], [5.527536, 1.707668, 13.394333], [4.305475, 3.707066, 12.747357], [5.533524, 5.755283, 12.116324], [4.305475, 0.458833, 11.610253], [5.535432, 2.490703, 11.016176], [4.305475, 4.519008, 10.413788], [5.534636, 6.60371, 9.857693], [4.305475, 1.263576, 9.273833], [5.534758, 3.290317, 8.668472], [4.305475, 5.362721, 8.151639], [5.535446, 0.046262, 7.537383], [4.305475, 2.044559, 6.899135], [5.534868, 4.158785, 6.388357], [4.305475, 6.151079, 5.909892], [5.536065, 2.449606, 4.856137], [0.616074, 5.022998, 14.364049], [1.88256, 1.181548, 15.443351], [0.616074, 3.197004, 15.793585], [1.85021, 5.376178, 16.433989], [0.616074, 7.35825, 17.093684], [1.845484, 2.06451, 17.671745], [0.616074, 4.123438, 18.168058], [1.844908, 6.149023, 18.817635], [5.533318, 0.81357, 0.352994], [6.765742, 2.899486, 0.887859], [5.536849, 4.92918, 1.49598], [6.766487, 6.96227, 2.090367], [5.535712, 1.66109, 2.605808], [6.765895, 3.71636, 3.22205], [5.536303, 5.716958, 3.870195], [6.765619, 0.460621, 4.359875], [6.759861, 6.966185, 13.822411], [0.616074, 1.712737, 13.427249], [6.766124, 3.703273, 12.75676], [0.616074, 5.756127, 12.095391], [6.766411, 0.465735, 11.598228], [0.616074, 2.490361, 11.020728], [6.763375, 4.517046, 10.41284], [0.616074, 6.60606, 9.850325], [6.765069, 1.265594, 9.270575], [0.616074, 3.29146, 8.670504], [6.764821, 5.362005, 8.149252], [0.616074, 0.047028, 7.535421], [6.765357, 2.045951, 6.89864], [0.616074, 4.157904, 6.387702], [6.765186, 6.151832, 5.908619], [0.616074, 2.448543, 4.854047]]}, "relaxed_by_dft_angstrom": {"symbols": ["Ni", "Ni", "Ni", "Ni", "Ni", "Ni", "Ni", "Ni", "Ni", "Ni", "Ni", "Ni", "Ni", "Ni", "Ni", "Ni", "Ni", "Ni", "Ni", "Ni", "Ni", "Ni", "Ni", "Ni", "Ni", "Ni", "Ni", "Ni", "Ni", "Ni", "Ni", "Ni", "Ni", "Ni", "Ni", "Ni", "Ni", "Ni", "Ni", "Ni", "Ni", "Ni", "Ni", "Ni", "Ni", "Ni", "Ni", "Ni", "Ni", "Ni", "Ni", "Ni", "Ni", "Ni", "Ni", "Ni", "Ni", "Ni", "Ni", "Ni", "Ni", "Ni", "Ni", "Ni", "Ni", "Ni", "Tc", "Ni", "Ni", "Ni", "Ni", "Ni", "Ni", "Ni", "Ni", "Ni", "Ni", "Ni", "Ni", "Ni", "Ni", "Ni", "Ni", "Ni", "Ni", "Ni", "Ni", "Ni", "Ni", "Ni", "Ni", "Ni", "Ni", "Ni", "Ni", "Ni"], "cell": [[7.378801, 0.0, 0.0], [0.0, 7.378801, 0.0], [0.0, 0.0, 19.057389]], "positions": [[3.069046, 4.975586, 14.395459], [4.305475, 1.238328, 15.458751], [3.094481, 3.245934, 15.939461], [4.305475, 5.372163, 16.442416], [3.090679, 7.372205, 17.118614], [4.305475, 2.055013, 17.705483], [3.079402, 4.126846, 18.213364], [4.305475, 6.14772, 18.829615], [0.616074, 0.817256, 0.333621], [1.842017, 2.897545, 0.886055], [0.616074, 4.931499, 1.499555], [1.842984, 6.962171, 2.092137], [0.616074, 1.658737, 2.599713], [1.845796, 3.714107, 3.222541], [0.616074, 5.713181, 3.869171], [1.844239, 0.460891, 4.362973], [1.861696, 6.982002, 13.801243], [3.087401, 1.711148, 13.392025], [1.832614, 3.705468, 12.777294], [3.079083, 5.751629, 12.118539], [1.848038, 0.466701, 11.585256], [3.073861, 2.494865, 11.021915], [1.847435, 4.516785, 10.415021], [3.077254, 6.603632, 9.85681], [1.846452, 1.267967, 9.266586], [3.076329, 3.290597, 8.669201], [1.846808, 5.361511, 8.148541], [3.075646, 0.046624, 7.538134], [1.846024, 2.047884, 6.89767], [3.075984, 4.158886, 6.388375], [1.846424, 6.150633, 5.907554], [3.075249, 2.448375, 4.857888], [5.541903, 4.975586, 14.395459], [6.713278, 1.158082, 15.440149], [5.516469, 3.245934, 15.939461], [6.756769, 5.381847, 16.440853], [5.520271, 7.372205, 17.118614], [6.769976, 2.060606, 17.670429], [5.531547, 4.126846, 18.213364], [6.767105, 6.145408, 18.816392], [3.077363, 0.808549, 0.357432], [4.305475, 2.896263, 0.904207], [3.07307, 4.928783, 1.500515], [4.305475, 6.959804, 2.102819], [3.073592, 1.660598, 2.607843], [4.305475, 3.716569, 3.23077], [3.075738, 5.716963, 3.87132], [4.305475, 0.461753, 4.365646], [4.305475, 6.955062, 13.880379], [5.523548, 1.711148, 13.392025], [4.305475, 3.712337, 12.751558], [5.531867, 5.751629, 12.118539], [4.305475, 0.459258, 11.613045], [5.537088, 2.494865, 11.021915], [4.305475, 4.518747, 10.414552], [5.533695, 6.603632, 9.85681], [4.305475, 1.265285, 9.276832], [5.53462, 3.290597, 8.669201], [4.305475, 5.362081, 8.151545], [5.535303, 0.046624, 7.538134], [4.305475, 2.044895, 6.901345], [5.534965, 4.158886, 6.388375], [4.305475, 6.151328, 5.910581], [5.5357, 2.448375, 4.857888], [0.616074, 5.102581, 14.35061], [1.897672, 1.158082, 15.440149], [0.616074, 3.200844, 15.667833], [1.854181, 5.381847, 16.440853], [0.616074, 7.356956, 17.090634], [1.840974, 2.060606, 17.670429], [0.616074, 4.120276, 18.164643], [1.843844, 6.145408, 18.816392], [5.533587, 0.808549, 0.357432], [6.768933, 2.897545, 0.886055], [5.53788, 4.928783, 1.500515], [6.767965, 6.962171, 2.092137], [5.537358, 1.660598, 2.607843], [6.765153, 3.714107, 3.222541], [5.535212, 5.716963, 3.87132], [6.76671, 0.460891, 4.362973], [6.749253, 6.982002, 13.801243], [0.616074, 1.692362, 13.417467], [6.778336, 3.705468, 12.777294], [0.616074, 5.767172, 12.081043], [6.762912, 0.466701, 11.585256], [0.616074, 2.490156, 11.022359], [6.763514, 4.516785, 10.415021], [0.616074, 6.607621, 9.842419], [6.764497, 1.267967, 9.266586], [0.616074, 3.292096, 8.671013], [6.764142, 5.361511, 8.148541], [0.616074, 0.047955, 7.5314], [6.764925, 2.047884, 6.89767], [0.616074, 4.158044, 6.387894], [6.764525, 6.150633, 5.907554], [0.616074, 2.448535, 4.853676]]}}, {"cell": "Σ9(221) tilt boundary with one Tc", "site": "in place of one Ni, 0.1 Å from site 3, with like sites only 2.46 Å apart, 12 neighbours at 2.43–2.86 Å and the next at 3.27, +0.9 µB", "energy_from_the_grain_eV": -0.138, "dft_version": "0.2.0", "k_mesh": [5, 5, 2], "energy_eV": -560702.4674952731, "stress_GPa": [[0.6431, -0.0, -0.0], [-0.0, -0.7139, 0.2328], [-0.0, 0.2328, -1.4313]], "total_site_moment_bohr_magnetons": 75.66, "start_made_by": "relaxation in the learned potential PET-OMat", "start_angstrom": {"symbols": ["Ni", "Ni", "Ni", "Ni", "Ni", "Ni", "Ni", "Ni", "Ni", "Ni", "Ni", "Ni", "Ni", "Ni", "Ni", "Ni", "Ni", "Ni", "Ni", "Ni", "Ni", "Ni", "Ni", "Ni", "Ni", "Ni", "Ni", "Ni", "Tc", "Ni", "Ni", "Ni", "Ni", "Ni", "Ni", "Ni", "Ni", "Ni", "Ni", "Ni", "Ni", "Ni", "Ni", "Ni", "Ni", "Ni", "Ni", "Ni", "Ni", "Ni", "Ni", "Ni", "Ni", "Ni", "Ni", "Ni", "Ni", "Ni", "Ni", "Ni", "Ni", "Ni", "Ni", "Ni", "Ni", "Ni", "Ni", "Ni", "Ni", "Ni", "Ni", "Ni", "Ni", "Ni", "Ni", "Ni", "Ni", "Ni", "Ni", "Ni", "Ni", "Ni", "Ni", "Ni", "Ni", "Ni", "Ni", "Ni", "Ni", "Ni", "Ni", "Ni", "Ni", "Ni", "Ni", "Ni"], "cell": [[7.378801, 0.0, 0.0], [0.0, 7.378801, 0.0], [0.0, 0.0, 19.057389]], "positions": [[3.07707, 4.947038, 14.380081], [4.305416, 1.280506, 15.430871], [3.075897, 3.267289, 15.930923], [4.305227, 5.390107, 16.418972], [3.076029, 7.390151, 17.060518], [4.305446, 2.068258, 17.682783], [3.075483, 4.146262, 18.196597], [4.304823, 6.177741, 18.79163], [0.616762, 0.830937, 0.331721], [1.845874, 2.918149, 0.885117], [0.616927, 4.958845, 1.475147], [1.845874, 6.982291, 2.083161], [0.618448, 1.676764, 2.590785], [1.845874, 3.747412, 3.200209], [0.616341, 5.742911, 3.863206], [1.845874, 0.485227, 4.381856], [1.845874, 6.938257, 13.91603], [3.075413, 1.675781, 13.388029], [1.845874, 3.675529, 12.750914], [3.074753, 5.735189, 12.140007], [1.845874, 0.424406, 11.633316], [3.075428, 2.45904, 11.017688], [1.845874, 4.491398, 10.425177], [3.076479, 6.571635, 9.879163], [1.845874, 1.227989, 9.288392], [3.073062, 3.259249, 8.658543], [1.845874, 5.342916, 8.165147], [3.08633, 0.010426, 7.558761], [1.845874, 1.993548, 6.857722], [3.081336, 4.169691, 6.394578], [1.845874, 6.153925, 5.909359], [3.091969, 2.472859, 4.820043], [5.535275, 4.950055, 14.381807], [6.765134, 1.280506, 15.430871], [5.535275, 3.266965, 15.929515], [6.765323, 5.390107, 16.418972], [5.535275, 7.389883, 17.060473], [6.765104, 2.068258, 17.682783], [5.535275, 4.145646, 18.194748], [6.765726, 6.177741, 18.79163], [3.074987, 0.830937, 0.331721], [4.305112, 2.918783, 0.885482], [3.074822, 4.958845, 1.475147], [4.304936, 6.984003, 2.079174], [3.073301, 1.676764, 2.590785], [4.310038, 3.754213, 3.196844], [3.075408, 5.742911, 3.863206], [4.310521, 0.474975, 4.348662], [4.304669, 6.943322, 13.90278], [5.535275, 1.675289, 13.387055], [4.305783, 3.676327, 12.750595], [5.535275, 5.743441, 12.146622], [4.304455, 0.429626, 11.618525], [5.535275, 2.459804, 11.01883], [4.309285, 4.49631, 10.432643], [5.535275, 6.572327, 9.876143], [4.309588, 1.233752, 9.285097], [5.535275, 3.254391, 8.679908], [4.312304, 5.328704, 8.166116], [5.535275, 0.021196, 7.562014], [4.309465, 2.021181, 6.881519], [5.535275, 4.158189, 6.401884], [4.316964, 6.168291, 5.91099], [5.535275, 2.483202, 4.83434], [0.614679, 4.947038, 14.380081], [1.845874, 1.283096, 15.432175], [0.615852, 3.267289, 15.930923], [1.845874, 5.391763, 16.417108], [0.61572, 7.390151, 17.060518], [1.845874, 2.068425, 17.68321], [0.616265, 4.146262, 18.196597], [1.845874, 6.176606, 18.790223], [5.535275, 0.832299, 0.33224], [6.765437, 2.918783, 0.885482], [5.535275, 4.962646, 1.464764], [6.765614, 6.984003, 2.079174], [5.535275, 1.683684, 2.593575], [6.760511, 3.754213, 3.196844], [5.535275, 5.743247, 3.857788], [6.760029, 0.474975, 4.348662], [6.765881, 6.943322, 13.90278], [0.616336, 1.675781, 13.388029], [6.764766, 3.676327, 12.750595], [0.616995, 5.735189, 12.140007], [6.766095, 0.429626, 11.618525], [0.616321, 2.45904, 11.017688], [6.761264, 4.49631, 10.432643], [0.61527, 6.571635, 9.879163], [6.760962, 1.233752, 9.285097], [0.618686, 3.259249, 8.658543], [6.758245, 5.328704, 8.166116], [0.605418, 0.010426, 7.558761], [6.761084, 2.021181, 6.881519], [0.610412, 4.169691, 6.394578], [6.753585, 6.168291, 5.91099], [0.599779, 2.472859, 4.820043]]}, "relaxed_by_dft_angstrom": {"symbols": ["Ni", "Ni", "Ni", "Ni", "Ni", "Ni", "Ni", "Ni", "Ni", "Ni", "Ni", "Ni", "Ni", "Ni", "Ni", "Ni", "Ni", "Ni", "Ni", "Ni", "Ni", "Ni", "Ni", "Ni", "Ni", "Ni", "Ni", "Ni", "Tc", "Ni", "Ni", "Ni", "Ni", "Ni", "Ni", "Ni", "Ni", "Ni", "Ni", "Ni", "Ni", "Ni", "Ni", "Ni", "Ni", "Ni", "Ni", "Ni", "Ni", "Ni", "Ni", "Ni", "Ni", "Ni", "Ni", "Ni", "Ni", "Ni", "Ni", "Ni", "Ni", "Ni", "Ni", "Ni", "Ni", "Ni", "Ni", "Ni", "Ni", "Ni", "Ni", "Ni", "Ni", "Ni", "Ni", "Ni", "Ni", "Ni", "Ni", "Ni", "Ni", "Ni", "Ni", "Ni", "Ni", "Ni", "Ni", "Ni", "Ni", "Ni", "Ni", "Ni", "Ni", "Ni", "Ni", "Ni"], "cell": [[7.378801, 0.0, 0.0], [0.0, 7.378801, 0.0], [0.0, 0.0, 19.057389]], "positions": [[3.076668, 4.951134, 14.383244], [4.306702, 1.279893, 15.431286], [3.07738, 3.26703, 15.927115], [4.305791, 5.390555, 16.417663], [3.075309, 7.3904, 17.058422], [4.306197, 2.069027, 17.681122], [3.07589, 4.146922, 18.192641], [4.305472, 6.177733, 18.78995], [0.616444, 0.830827, 0.32644], [1.845874, 2.920456, 0.878358], [0.616868, 4.959327, 1.47316], [1.845874, 6.979763, 2.0742], [0.617514, 1.681153, 2.580342], [1.845874, 3.746539, 3.192879], [0.620558, 5.73974, 3.868471], [1.845874, 0.496115, 4.355648], [1.845874, 6.939981, 13.914925], [3.076453, 1.67663, 13.390256], [1.845874, 3.676051, 12.757913], [3.073961, 5.73432, 12.143106], [1.845874, 0.423318, 11.64232], [3.075232, 2.459743, 11.021915], [1.845874, 4.485744, 10.429392], [3.075829, 6.567245, 9.887436], [1.845874, 1.227196, 9.307431], [3.071041, 3.260274, 8.665107], [1.845874, 5.336679, 8.169906], [3.100492, -0.012232, 7.588277], [1.845874, 1.947771, 6.823569], [3.081329, 4.180252, 6.394904], [1.845874, 6.185505, 5.918179], [3.098933, 2.48802, 4.807577], [5.535275, 4.951892, 14.382091], [6.763847, 1.279893, 15.431286], [5.535275, 3.267573, 15.926094], [6.764759, 5.390555, 16.417663], [5.535275, 7.389871, 17.059787], [6.764352, 2.069027, 17.681122], [5.535275, 4.146248, 18.192011], [6.765078, 6.177733, 18.78995], [3.075304, 0.830827, 0.32644], [4.305217, 2.920443, 0.881163], [3.074881, 4.959327, 1.47316], [4.302638, 6.984797, 2.079956], [3.074234, 1.681153, 2.580342], [4.317458, 3.759435, 3.188331], [3.07119, 5.73974, 3.868471], [4.305408, 0.478619, 4.348462], [4.304542, 6.943415, 13.902896], [5.535275, 1.677252, 13.389783], [4.304912, 3.677666, 12.755527], [5.535275, 5.741744, 12.145808], [4.304153, 0.430183, 11.622568], [5.535275, 2.460288, 11.022465], [4.311145, 4.495221, 10.439676], [5.535275, 6.572667, 9.876569], [4.310416, 1.235841, 9.287684], [5.535275, 3.251877, 8.675121], [4.316508, 5.314824, 8.170516], [5.535275, 0.01591, 7.566794], [4.316574, 2.018625, 6.880197], [5.535275, 4.156662, 6.395822], [4.317432, 6.172564, 5.911195], [5.535275, 2.476536, 4.83219], [0.615081, 4.951134, 14.383244], [1.845874, 1.284149, 15.431679], [0.614368, 3.26703, 15.927115], [1.845874, 5.390774, 16.418169], [0.61644, 7.3904, 17.058422], [1.845874, 2.069596, 17.680165], [0.615859, 4.146922, 18.192641], [1.845874, 6.175185, 18.786842], [5.535275, 0.830992, 0.329879], [6.765332, 2.920443, 0.881163], [5.535275, 4.965879, 1.461583], [6.767911, 6.984797, 2.079956], [5.535275, 1.684352, 2.589891], [6.753091, 3.759435, 3.188331], [5.535275, 5.749721, 3.857092], [6.765141, 0.478619, 4.348462], [6.766007, 6.943415, 13.902896], [0.615296, 1.67663, 13.390256], [6.765638, 3.677666, 12.755527], [0.617787, 5.73432, 12.143106], [6.766396, 0.430183, 11.622568], [0.616516, 2.459743, 11.021915], [6.759405, 4.495221, 10.439676], [0.61592, 6.567245, 9.887436], [6.760134, 1.235841, 9.287684], [0.620708, 3.260274, 8.665107], [6.754041, 5.314824, 8.170516], [0.591257, -0.012232, 7.588277], [6.753976, 2.018625, 6.880197], [0.61042, 4.180252, 6.394904], [6.753117, 6.172564, 5.911195], [0.592815, 2.48802, 4.807577]]}}, {"cell": "Σ9(221) tilt boundary with one Tc", "site": "in place of one Ni, 0.1 Å from site 6, with like sites only 2.45 Å apart, 12 neighbours at 2.47–2.54 Å and the next at 3.41, +0.9 µB", "energy_from_the_grain_eV": -0.069, "dft_version": "0.2.0", "k_mesh": [5, 5, 2], "energy_eV": -560702.4029972609, "stress_GPa": [[0.5634, -0.0, -0.0], [-0.0, -0.9533, 0.1584], [-0.0, 0.1584, -1.1305]], "total_site_moment_bohr_magnetons": 75.44, "start_made_by": "relaxation in the learned potential PET-OMat", "start_angstrom": {"symbols": ["Ni", "Ni", "Ni", "Ni", "Ni", "Ni", "Ni", "Ni", "Ni", "Ni", "Ni", "Ni", "Ni", "Ni", "Ni", "Ni", "Ni", "Ni", "Ni", "Ni", "Ni", "Ni", "Ni", "Ni", "Ni", "Ni", "Ni", "Ni", "Ni", "Ni", "Ni", "Ni", "Ni", "Ni", "Ni", "Ni", "Ni", "Ni", "Ni", "Ni", "Ni", "Ni", "Ni", "Ni", "Ni", "Ni", "Ni", "Ni", "Ni", "Ni", "Ni", "Ni", "Tc", "Ni", "Ni", "Ni", "Ni", "Ni", "Ni", "Ni", "Ni", "Ni", "Ni", "Ni", "Ni", "Ni", "Ni", "Ni", "Ni", "Ni", "Ni", "Ni", "Ni", "Ni", "Ni", "Ni", "Ni", "Ni", "Ni", "Ni", "Ni", "Ni", "Ni", "Ni", "Ni", "Ni", "Ni", "Ni", "Ni", "Ni", "Ni", "Ni", "Ni", "Ni", "Ni", "Ni"], "cell": [[7.378801, 0.0, 0.0], [0.0, 7.378801, 0.0], [0.0, 0.0, 19.057389]], "positions": [[3.072421, 4.936418, 14.380353], [4.305475, 1.273991, 15.454055], [3.073127, 3.255672, 15.935922], [4.305475, 5.368489, 16.426353], [3.077122, 7.371223, 17.06986], [4.305475, 2.056441, 17.693576], [3.075038, 4.130556, 18.206397], [4.305475, 6.158573, 18.80309], [0.616074, 0.8159, 0.339011], [1.845667, 2.901026, 0.892647], [0.616074, 4.936473, 1.484998], [1.845883, 6.965889, 2.084201], [0.616074, 1.662547, 2.599151], [1.845331, 3.722477, 3.217542], [0.616074, 5.721905, 3.859498], [1.846367, 0.461423, 4.355506], [1.844257, 6.944051, 13.904588], [3.069097, 1.71761, 13.410136], [1.832916, 3.687075, 12.738854], [3.070902, 5.741405, 12.132892], [1.84531, 0.452426, 11.618383], [3.068163, 2.490519, 11.005684], [1.838015, 4.530414, 10.408001], [3.072635, 6.602023, 9.85945], [1.840353, 1.262206, 9.259977], [3.074531, 3.292678, 8.66275], [1.840053, 5.356616, 8.138311], [3.075549, 0.042347, 7.531718], [1.846944, 2.042073, 6.892645], [3.076306, 4.157287, 6.384914], [1.846373, 6.148935, 5.900499], [3.073225, 2.453948, 4.846194], [5.538528, 4.936418, 14.380353], [6.768147, 1.260425, 15.446612], [5.537822, 3.255672, 15.935922], [6.765096, 5.375472, 16.423226], [5.533827, 7.371223, 17.06986], [6.765931, 2.05419, 17.689045], [5.535912, 4.130556, 18.206397], [6.764624, 6.158377, 18.803127], [3.075516, 0.816127, 0.338586], [4.305475, 2.901589, 0.895302], [3.075634, 4.937231, 1.486533], [4.305475, 6.96697, 2.085257], [3.075534, 1.662935, 2.599963], [4.305475, 3.722656, 3.218038], [3.076107, 5.722218, 3.860223], [4.305475, 0.464896, 4.359507], [4.305475, 6.940967, 13.930496], [5.541852, 1.71761, 13.410136], [4.305475, 3.698112, 12.738164], [5.540047, 5.741405, 12.132892], [4.305475, 0.455184, 11.650611], [5.542786, 2.490519, 11.005684], [4.305475, 4.516879, 10.407908], [5.538314, 6.602023, 9.85945], [4.305475, 1.264831, 9.263577], [5.536418, 3.292678, 8.66275], [4.305475, 5.363338, 8.146271], [5.5354, 0.042347, 7.531718], [4.305475, 2.045042, 6.880892], [5.534643, 4.157287, 6.384914], [4.305475, 6.149467, 5.901586], [5.537724, 2.453948, 4.846194], [0.616074, 4.949942, 14.376913], [1.842803, 1.260425, 15.446612], [0.616074, 3.25624, 15.924955], [1.845853, 5.375472, 16.423226], [0.616074, 7.36966, 17.076067], [1.845018, 2.05419, 17.689045], [0.616074, 4.130102, 18.201075], [1.846325, 6.158377, 18.803127], [5.535433, 0.816127, 0.338586], [6.765282, 2.901026, 0.892647], [5.535315, 4.937231, 1.486533], [6.765066, 6.965889, 2.084201], [5.535415, 1.662935, 2.599963], [6.765618, 3.722477, 3.217542], [5.534842, 5.722218, 3.860223], [6.764582, 0.461423, 4.355506], [6.766692, 6.944051, 13.904588], [0.616074, 1.682069, 13.398787], [6.778033, 3.687075, 12.738854], [0.616074, 5.754159, 12.127804], [6.76564, 0.452426, 11.618383], [0.616074, 2.484426, 11.002861], [6.772934, 4.530414, 10.408001], [0.616074, 6.610797, 9.853343], [6.770597, 1.262206, 9.259977], [0.616074, 3.293257, 8.663053], [6.770896, 5.356616, 8.138311], [0.616074, 0.042054, 7.528799], [6.764005, 2.042073, 6.892645], [0.616074, 4.152793, 6.370674], [6.764576, 6.148935, 5.900499], [0.616074, 2.447229, 4.846643]]}, "relaxed_by_dft_angstrom": {"symbols": ["Ni", "Ni", "Ni", "Ni", "Ni", "Ni", "Ni", "Ni", "Ni", "Ni", "Ni", "Ni", "Ni", "Ni", "Ni", "Ni", "Ni", "Ni", "Ni", "Ni", "Ni", "Ni", "Ni", "Ni", "Ni", "Ni", "Ni", "Ni", "Ni", "Ni", "Ni", "Ni", "Ni", "Ni", "Ni", "Ni", "Ni", "Ni", "Ni", "Ni", "Ni", "Ni", "Ni", "Ni", "Ni", "Ni", "Ni", "Ni", "Ni", "Ni", "Ni", "Ni", "Tc", "Ni", "Ni", "Ni", "Ni", "Ni", "Ni", "Ni", "Ni", "Ni", "Ni", "Ni", "Ni", "Ni", "Ni", "Ni", "Ni", "Ni", "Ni", "Ni", "Ni", "Ni", "Ni", "Ni", "Ni", "Ni", "Ni", "Ni", "Ni", "Ni", "Ni", "Ni", "Ni", "Ni", "Ni", "Ni", "Ni", "Ni", "Ni", "Ni", "Ni", "Ni", "Ni", "Ni"], "cell": [[7.378801, 0.0, 0.0], [0.0, 7.378801, 0.0], [0.0, 0.0, 19.057389]], "positions": [[3.071936, 4.936804, 14.380301], [4.305475, 1.270818, 15.454556], [3.071419, 3.249642, 15.930542], [4.305475, 5.364674, 16.425771], [3.077562, 7.368303, 17.073221], [4.305475, 2.056325, 17.693355], [3.074445, 4.128657, 18.203964], [4.305475, 6.155296, 18.803717], [0.616074, 0.814375, 0.339166], [1.84566, 2.900283, 0.892529], [0.616074, 4.93577, 1.485975], [1.846286, 6.965448, 2.084842], [0.616074, 1.662452, 2.599016], [1.845756, 3.722377, 3.217545], [0.616074, 5.721944, 3.858691], [1.845639, 0.46353, 4.356362], [1.845875, 6.943473, 13.903083], [3.058633, 1.738455, 13.43376], [1.828416, 3.687419, 12.740137], [3.063752, 5.73457, 12.132142], [1.836773, 0.45647, 11.6145], [3.062129, 2.502447, 11.002297], [1.835729, 4.536416, 10.407863], [3.068765, 6.598242, 9.850844], [1.839288, 1.26297, 9.257979], [3.075407, 3.292914, 8.662114], [1.837852, 5.352964, 8.134724], [3.076748, 0.041111, 7.531394], [1.847265, 2.040878, 6.890323], [3.076457, 4.157821, 6.384078], [1.84707, 6.148295, 5.897604], [3.074441, 2.454197, 4.845041], [5.539013, 4.936804, 14.380301], [6.77209, 1.251121, 15.45002], [5.53953, 3.249642, 15.930542], [6.764869, 5.372897, 16.423387], [5.533387, 7.368303, 17.073221], [6.766022, 2.053002, 17.688434], [5.536504, 4.128657, 18.203964], [6.764426, 6.155485, 18.804288], [3.075668, 0.814484, 0.338085], [4.305475, 2.901021, 0.893959], [3.075432, 4.935905, 1.486291], [4.305475, 6.966675, 2.08499], [3.075518, 1.662394, 2.599659], [4.305475, 3.723039, 3.218147], [3.076562, 5.722429, 3.85931], [4.305475, 0.464206, 4.35938], [4.305475, 6.929754, 13.957375], [5.552316, 1.738455, 13.43376], [4.305475, 3.703102, 12.736563], [5.547197, 5.73457, 12.132142], [4.305475, 0.465738, 11.664822], [5.54882, 2.502447, 11.002297], [4.305475, 4.515059, 10.407673], [5.542184, 6.598242, 9.850844], [4.305475, 1.266561, 9.249761], [5.535543, 3.292914, 8.662114], [4.305475, 5.36453, 8.14747], [5.534201, 0.041111, 7.531394], [4.305475, 2.046127, 6.874671], [5.534492, 4.157821, 6.384078], [4.305475, 6.147597, 5.899269], [5.536508, 2.454197, 4.845041], [0.616074, 4.955126, 14.37728], [1.83886, 1.251121, 15.45002], [0.616074, 3.252932, 15.916928], [1.84608, 5.372897, 16.423387], [0.616074, 7.365933, 17.080452], [1.844927, 2.053002, 17.688434], [0.616074, 4.127918, 18.199312], [1.846523, 6.155485, 18.804288], [5.535281, 0.814484, 0.338085], [6.765289, 2.900283, 0.892529], [5.535517, 4.935905, 1.486291], [6.764663, 6.965448, 2.084842], [5.535431, 1.662394, 2.599659], [6.765193, 3.722377, 3.217545], [5.534387, 5.722429, 3.85931], [6.76531, 0.46353, 4.356362], [6.765074, 6.943473, 13.903083], [0.616074, 1.688825, 13.399339], [6.782534, 3.687419, 12.740137], [0.616074, 5.759447, 12.128099], [6.774176, 0.45647, 11.6145], [0.616074, 2.485575, 11.001713], [6.77522, 4.536416, 10.407863], [0.616074, 6.610519, 9.854778], [6.771661, 1.26297, 9.257979], [0.616074, 3.293421, 8.663396], [6.773098, 5.352964, 8.134724], [0.616074, 0.039711, 7.527704], [6.763684, 2.040878, 6.890323], [0.616074, 4.154858, 6.374559], [6.763879, 6.148295, 5.897604], [0.616074, 2.451388, 4.846577]]}}, {"cell": "clean Σ5(100) twist boundary", "dft_version": "0.2.0", "k_mesh": [4, 4, 2], "energy_eV": -584519.1276178955, "stress_GPa": [[1.8382, 0.0, -0.0], [0.0, 1.8382, -0.0], [-0.0, -0.0, 0.2944]], "total_site_moment_bohr_magnetons": 81.76, "start_made_by": "relaxation in the learned potential PET-OMat", "start_angstrom": {"symbols": ["Ni", "Ni", "Ni", "Ni", "Ni", "Ni", "Ni", "Ni", "Ni", "Ni", "Ni", "Ni", "Ni", "Ni", "Ni", "Ni", "Ni", "Ni", "Ni", "Ni", "Ni", "Ni", "Ni", "Ni", "Ni", "Ni", "Ni", "Ni", "Ni", "Ni", "Ni", "Ni", "Ni", "Ni", "Ni", "Ni", "Ni", "Ni", "Ni", "Ni", "Ni", "Ni", "Ni", "Ni", "Ni", "Ni", "Ni", "Ni", "Ni", "Ni", "Ni", "Ni", "Ni", "Ni", "Ni", "Ni", "Ni", "Ni", "Ni", "Ni", "Ni", "Ni", "Ni", "Ni", "Ni", "Ni", "Ni", "Ni", "Ni", "Ni", "Ni", "Ni", "Ni", "Ni", "Ni", "Ni", "Ni", "Ni", "Ni", "Ni", "Ni", "Ni", "Ni", "Ni", "Ni", "Ni", "Ni", "Ni", "Ni", "Ni", "Ni", "Ni", "Ni", "Ni", "Ni", "Ni", "Ni", "Ni", "Ni", "Ni"], "cell": [[7.378801, -2.4596, 0.0], [2.4596, 7.378801, 0.0], [0.0, 0.0, 17.910358]], "positions": [[7.440753, 2.481685, 14.490384], [2.401467, 2.464454, 14.490384], [2.470125, 4.872627, 14.490384], [4.92111, 2.47307, 14.270208], [7.372094, 0.073512, 14.490384], [8.627154, 3.716359, 16.165516], [3.704799, 3.686226, 16.165516], [6.13742, 1.259913, 16.165516], [1.215066, 1.22978, 16.165516], [8.61051, 1.243269, 16.227133], [7.38071, -2.446131, 0.010575], [7.368825, 0.003515, 0.010575], [7.370756, 2.484954, 0.010575], [2.471463, 2.461185, 0.010575], [2.473394, 4.942624, 0.010575], [1.215066, 1.22978, 1.765991], [8.61051, 1.243269, 1.704374], [8.627154, 3.716359, 1.765991], [3.704799, 3.686226, 1.765991], [6.13742, 1.259913, 1.765991], [2.401467, 2.464454, 3.441123], [2.470125, 4.872627, 3.441123], [7.38071, -2.446131, 3.661299], [7.372094, 0.073512, 3.441123], [7.440753, 2.481685, 3.441123], [2.750388, 5.713415, 12.396301], [7.091832, -0.767276, 12.396301], [6.599965, 2.761948, 12.396301], [8.61051, 1.243269, 12.616478], [3.242254, 2.184191, 12.396301], [6.909568, 1.00253, 10.72117], [1.472448, 2.001927, 10.72117], [8.369771, 2.944212, 10.72117], [2.932652, 3.943609, 10.72117], [7.38071, -2.446131, 10.659552], [8.61051, 1.243269, 8.965753], [3.184296, 2.223574, 8.965753], [2.711005, 5.655456, 8.965753], [7.131214, -0.709317, 8.965753], [6.657924, 2.722565, 8.965753], [2.932652, 3.943609, 7.210337], [4.92111, 2.47307, 7.271954], [6.909568, 1.00253, 7.210337], [1.472448, 2.001927, 7.210337], [8.369771, 2.944212, 7.210337], [7.091832, -0.767276, 5.535205], [6.599965, 2.761948, 5.535205], [8.61051, 1.243269, 5.315029], [3.242254, 2.184191, 5.535205], [2.750388, 5.713415, 5.535205], [2.521552, 0.022085, 14.490384], [7.320667, 4.924054, 14.490384], [4.929725, -0.046574, 14.490384], [7.38071, -2.446131, 14.270208], [4.912494, 4.992713, 14.490384], [3.707953, 1.256759, 16.165516], [6.164399, -1.232974, 16.165516], [3.67782, 6.179113, 16.165516], [6.134266, 3.68938, 16.165516], [3.69131, -1.216331, 16.227133], [4.92111, 2.47307, 0.010575], [4.909225, 4.922716, 0.010575], [2.451556, 0.025354, 0.010575], [7.390664, 4.920785, 0.010575], [4.932995, 0.023423, 0.010575], [6.134266, 3.68938, 1.765991], [3.69131, -1.216331, 1.704374], [3.707953, 1.256759, 1.765991], [6.164399, -1.232974, 1.765991], [3.67782, 6.179113, 1.765991], [7.320667, 4.924054, 3.441123], [4.929725, -0.046574, 3.441123], [4.92111, 2.47307, 3.661299], [4.912494, 4.992713, 3.441123], [2.521552, 0.022085, 3.441123], [5.209988, 0.794214, 12.396301], [4.632232, 4.151925, 12.396301], [1.680764, 0.302347, 12.396301], [3.69131, -1.216331, 12.616478], [8.161455, 4.643792, 12.396301], [4.449968, 5.921731, 10.72117], [6.391649, 4.461528, 10.72117], [3.450571, 0.484611, 10.72117], [5.392252, -0.975592, 10.72117], [4.92111, 2.47307, 10.659552], [3.69131, -1.216331, 8.965753], [8.103496, 4.683174, 8.965753], [5.170605, 0.736255, 8.965753], [4.671614, 4.209884, 8.965753], [1.738723, 0.262965, 8.965753], [5.392252, -0.975592, 7.210337], [7.38071, -2.446131, 7.271954], [4.449968, 5.921731, 7.210337], [6.391649, 4.461528, 7.210337], [3.450571, 0.484611, 7.210337], [4.632232, 4.151925, 5.535205], [1.680764, 0.302347, 5.535205], [3.69131, -1.216331, 5.315029], [8.161455, 4.643792, 5.535205], [5.209988, 0.794214, 5.535205]]}, "relaxed_by_dft_angstrom": {"symbols": ["Ni", "Ni", "Ni", "Ni", "Ni", "Ni", "Ni", "Ni", "Ni", "Ni", "Ni", "Ni", "Ni", "Ni", "Ni", "Ni", "Ni", "Ni", "Ni", "Ni", "Ni", "Ni", "Ni", "Ni", "Ni", "Ni", "Ni", "Ni", "Ni", "Ni", "Ni", "Ni", "Ni", "Ni", "Ni", "Ni", "Ni", "Ni", "Ni", "Ni", "Ni", "Ni", "Ni", "Ni", "Ni", "Ni", "Ni", "Ni", "Ni", "Ni", "Ni", "Ni", "Ni", "Ni", "Ni", "Ni", "Ni", "Ni", "Ni", "Ni", "Ni", "Ni", "Ni", "Ni", "Ni", "Ni", "Ni", "Ni", "Ni", "Ni", "Ni", "Ni", "Ni", "Ni", "Ni", "Ni", "Ni", "Ni", "Ni", "Ni", "Ni", "Ni", "Ni", "Ni", "Ni", "Ni", "Ni", "Ni", "Ni", "Ni", "Ni", "Ni", "Ni", "Ni", "Ni", "Ni", "Ni", "Ni", "Ni", "Ni"], "cell": [[7.378801, -2.4596, 0.0], [2.4596, 7.378801, 0.0], [0.0, 0.0, 17.910358]], "positions": [[7.438631, 2.476388, 14.48722], [2.403589, 2.469751, 14.48722], [2.464828, 4.874749, 14.48722], [4.92111, 2.47307, 14.270593], [7.377391, 0.07139, 14.48722], [8.626785, 3.713868, 16.164908], [3.702307, 3.686595, 16.164908], [6.139912, 1.259544, 16.164908], [1.215434, 1.232271, 16.164908], [8.61051, 1.24327, 16.226609], [7.38071, -2.446131, 0.010574], [7.368129, 0.004478, 0.010574], [7.371718, 2.485651, 0.010574], [2.470501, 2.460488, 0.010574], [2.474091, 4.941661, 0.010574], [1.215434, 1.232271, 1.766598], [8.61051, 1.24327, 1.704898], [8.626785, 3.713868, 1.766598], [3.702307, 3.686595, 1.766598], [6.139912, 1.259544, 1.766598], [2.403589, 2.469751, 3.444287], [2.464828, 4.874749, 3.444287], [7.38071, -2.446131, 3.660914], [7.377391, 0.07139, 3.444287], [7.438631, 2.476388, 3.444287], [2.744877, 5.714895, 12.399466], [7.097343, -0.768756, 12.399466], [6.598485, 2.756437, 12.399466], [8.61051, 1.24327, 12.616093], [3.243735, 2.189702, 12.399466], [6.907353, 1.003731, 10.721777], [1.471248, 1.999712, 10.721777], [8.370971, 2.946427, 10.721777], [2.934866, 3.942408, 10.721777], [7.38071, -2.446131, 10.660077], [8.61051, 1.24327, 8.965753], [3.184647, 2.222439, 8.965753], [2.71214, 5.655807, 8.965753], [7.13008, -0.709668, 8.965753], [6.657572, 2.7237, 8.965753], [2.934866, 3.942408, 7.209729], [4.92111, 2.47307, 7.27143], [6.907353, 1.003731, 7.209729], [1.471248, 1.999712, 7.209729], [8.370971, 2.946427, 7.209729], [7.097343, -0.768756, 5.532041], [6.598485, 2.756437, 5.532041], [8.61051, 1.24327, 5.315414], [3.243735, 2.189702, 5.532041], [2.744877, 5.714895, 5.532041], [2.51943, 0.016788, 14.48722], [7.322789, 4.929351, 14.48722], [4.924429, -0.044452, 14.48722], [7.38071, -2.446131, 14.270593], [4.917791, 4.990591, 14.48722], [3.707585, 1.254267, 16.164908], [6.161908, -1.232606, 16.164908], [3.680312, 6.178745, 16.164908], [6.134635, 3.691872, 16.164908], [3.69131, -1.216331, 16.226609], [4.92111, 2.47307, 0.010574], [4.908528, 4.923678, 0.010574], [2.452518, 0.026051, 0.010574], [7.389702, 4.920088, 0.010574], [4.933691, 0.022461, 0.010574], [6.134635, 3.691872, 1.766598], [3.69131, -1.216331, 1.704898], [3.707585, 1.254267, 1.766598], [6.161908, -1.232606, 1.766598], [3.680312, 6.178745, 1.766598], [7.322789, 4.929351, 3.444287], [4.924429, -0.044452, 3.444287], [4.92111, 2.47307, 3.660914], [4.917791, 4.990591, 3.444287], [2.51943, 0.016788, 3.444287], [5.204477, 0.795695, 12.399466], [4.637742, 4.150444, 12.399466], [1.679284, 0.296837, 12.399466], [3.69131, -1.216331, 12.616093], [8.162935, 4.649302, 12.399466], [4.447753, 5.922931, 10.721777], [6.390448, 4.459313, 10.721777], [3.451771, 0.486826, 10.721777], [5.394467, -0.976792, 10.721777], [4.92111, 2.47307, 10.660077], [3.69131, -1.216331, 8.965753], [8.103848, 4.68204, 8.965753], [5.17174, 0.736607, 8.965753], [4.670479, 4.209532, 8.965753], [1.738372, 0.264099, 8.965753], [5.394467, -0.976792, 7.209729], [7.38071, -2.446131, 7.27143], [4.447753, 5.922931, 7.209729], [6.390448, 4.459313, 7.209729], [3.451771, 0.486826, 7.209729], [4.637742, 4.150444, 5.532041], [1.679284, 0.296837, 5.532041], [3.69131, -1.216331, 5.315414], [8.162935, 4.649302, 5.532041], [5.204477, 0.795695, 5.532041]]}}, {"cell": "Σ5(100) twist boundary with one Tc", "site": "in place of one Ni, 0.0 Å from site 2, 12 neighbours at 2.56–2.58 Å and the next at 3.41, +1.5 µB", "energy_from_the_grain_eV": -0.235, "dft_version": "0.2.0", "k_mesh": [4, 4, 2], "energy_eV": -584083.1843379497, "stress_GPa": [[1.1586, -0.0, -0.0], [-0.0, 1.1586, 0.0], [-0.0, 0.0, -0.5694]], "total_site_moment_bohr_magnetons": 81.97, "start_made_by": "relaxation in the learned potential PET-OMat", "start_angstrom": {"symbols": ["Ni", "Ni", "Ni", "Tc", "Ni", "Ni", "Ni", "Ni", "Ni", "Ni", "Ni", "Ni", "Ni", "Ni", "Ni", "Ni", "Ni", "Ni", "Ni", "Ni", "Ni", "Ni", "Ni", "Ni", "Ni", "Ni", "Ni", "Ni", "Ni", "Ni", "Ni", "Ni", "Ni", "Ni", "Ni", "Ni", "Ni", "Ni", "Ni", "Ni", "Ni", "Ni", "Ni", "Ni", "Ni", "Ni", "Ni", "Ni", "Ni", "Ni", "Ni", "Ni", "Ni", "Ni", "Ni", "Ni", "Ni", "Ni", "Ni", "Ni", "Ni", "Ni", "Ni", "Ni", "Ni", "Ni", "Ni", "Ni", "Ni", "Ni", "Ni", "Ni", "Ni", "Ni", "Ni", "Ni", "Ni", "Ni", "Ni", "Ni", "Ni", "Ni", "Ni", "Ni", "Ni", "Ni", "Ni", "Ni", "Ni", "Ni", "Ni", "Ni", "Ni", "Ni", "Ni", "Ni", "Ni", "Ni", "Ni", "Ni"], "cell": [[7.378801, -2.4596, 0.0], [2.4596, 7.378801, 0.0], [0.0, 0.0, 17.910358]], "positions": [[7.450201, 2.46531, 14.500747], [2.393453, 2.487766, 14.500747], [2.486488, 4.881998, 14.485654], [4.921827, 2.476538, 14.289285], [7.357165, 0.071079, 14.485654], [8.634702, 3.714577, 16.17394], [3.702011, 3.696242, 16.185552], [6.141642, 1.256835, 16.185552], [1.20895, 1.238499, 16.17394], [8.611227, 1.246738, 16.239529], [7.381427, -2.442662, 0.023217], [7.372355, 0.001702, 0.027868], [7.375732, 2.488744, 0.025081], [2.467921, 2.464333, 0.025081], [2.471299, 4.951374, 0.027868], [1.219293, 1.231519, 1.781361], [8.611227, 1.246738, 1.715138], [8.624359, 3.721558, 1.781361], [3.701895, 3.689814, 1.775818], [6.141759, 1.263262, 1.775818], [2.405599, 2.472582, 3.452026], [2.464206, 4.877012, 3.452302], [7.381427, -2.442662, 3.671144], [7.379447, 0.076065, 3.452302], [7.438055, 2.480494, 3.452026], [2.747894, 5.719913, 12.393905], [7.095759, -0.766837, 12.393905], [6.603824, 2.762679, 12.393542], [8.611227, 1.246738, 12.614768], [3.23983, 2.190397, 12.393542], [6.90841, 1.006721, 10.716152], [1.462834, 2.00285, 10.711945], [8.380819, 2.950226, 10.711945], [2.935243, 3.946356, 10.716152], [7.381427, -2.442662, 10.653508], [8.611227, 1.246738, 8.964628], [3.185289, 2.22695, 8.965837], [2.71815, 5.659923, 8.959555], [7.125503, -0.706847, 8.959555], [6.658363, 2.726127, 8.965837], [2.936224, 3.945321, 7.21103], [4.921827, 2.476538, 7.274114], [6.907429, 1.007755, 7.21103], [1.471689, 2.004604, 7.210605], [8.371965, 2.948473, 7.210605], [7.096587, -0.765065, 5.536147], [6.598374, 2.759428, 5.536616], [8.611227, 1.246738, 5.320387], [3.24528, 2.193649, 5.536616], [2.747066, 5.718142, 5.536147], [2.516367, 0.041199, 14.485654], [7.327286, 4.911878, 14.485654], [4.9106, -0.051836, 14.500747], [7.381427, -2.442662, 14.272833], [4.933055, 5.004912, 14.500747], [3.702124, 1.256723, 16.185552], [6.159865, -1.236338, 16.17394], [3.683789, 6.189415, 16.17394], [6.14153, 3.696354, 16.185552], [3.692027, -1.212862, 16.239529], [4.921827, 2.476538, 0.031277], [4.909621, 4.930444, 0.025081], [2.44699, 0.026011, 0.027868], [7.396664, 4.927066, 0.027868], [4.934031, 0.022633, 0.025081], [6.135103, 3.69647, 1.775818], [3.692027, -1.212862, 1.715138], [3.708552, 1.256606, 1.775818], [6.166845, -1.225995, 1.781361], [3.676808, 6.179072, 1.781361], [7.3223, 4.934159, 3.452302], [4.925784, -0.03969, 3.452026], [4.921827, 2.476538, 3.667478], [4.917871, 4.992766, 3.452026], [2.521353, 0.018917, 3.452302], [5.207968, 0.794542, 12.393542], [4.635686, 4.158535, 12.393542], [1.678451, 0.302607, 12.393905], [3.692027, -1.212862, 12.614768], [8.165202, 4.65047, 12.393905], [4.44814, 5.935531, 10.711945], [6.391644, 4.463121, 10.716152], [3.452008, 0.489956, 10.716152], [5.395515, -0.982454, 10.711945], [4.921827, 2.476538, 10.653197], [3.692027, -1.212862, 8.964628], [8.105213, 4.680216, 8.959555], [5.171415, 0.740002, 8.965837], [4.672238, 4.213075, 8.965837], [1.738442, 0.272861, 8.959555], [5.393761, -0.9736, 7.210605], [7.381427, -2.442662, 7.270059], [4.449893, 5.926676, 7.210605], [6.39061, 4.462141, 7.21103], [3.453043, 0.490936, 7.21103], [4.638937, 4.153085, 5.536616], [1.680222, 0.301779, 5.536147], [3.692027, -1.212862, 5.320387], [8.16343, 4.651298, 5.536147], [5.204716, 0.799992, 5.536616]]}, "relaxed_by_dft_angstrom": {"symbols": ["Ni", "Ni", "Ni", "Tc", "Ni", "Ni", "Ni", "Ni", "Ni", "Ni", "Ni", "Ni", "Ni", "Ni", "Ni", "Ni", "Ni", "Ni", "Ni", "Ni", "Ni", "Ni", "Ni", "Ni", "Ni", "Ni", "Ni", "Ni", "Ni", "Ni", "Ni", "Ni", "Ni", "Ni", "Ni", "Ni", "Ni", "Ni", "Ni", "Ni", "Ni", "Ni", "Ni", "Ni", "Ni", "Ni", "Ni", "Ni", "Ni", "Ni", "Ni", "Ni", "Ni", "Ni", "Ni", "Ni", "Ni", "Ni", "Ni", "Ni", "Ni", "Ni", "Ni", "Ni", "Ni", "Ni", "Ni", "Ni", "Ni", "Ni", "Ni", "Ni", "Ni", "Ni", "Ni", "Ni", "Ni", "Ni", "Ni", "Ni", "Ni", "Ni", "Ni", "Ni", "Ni", "Ni", "Ni", "Ni", "Ni", "Ni", "Ni", "Ni", "Ni", "Ni", "Ni", "Ni", "Ni", "Ni", "Ni", "Ni"], "cell": [[7.378801, -2.4596, 0.0], [2.4596, 7.378801, 0.0], [0.0, 0.0, 17.910358]], "positions": [[7.475469, 2.475351, 14.494326], [2.368185, 2.477726, 14.494326], [2.504389, 4.870212, 14.489883], [4.921827, 2.476538, 14.279591], [7.339264, 0.082865, 14.489883], [8.63665, 3.714012, 16.17742], [3.692792, 3.699945, 16.196254], [6.150861, 1.253131, 16.196254], [1.207004, 1.239064, 16.17742], [8.611227, 1.246738, 16.241192], [7.381427, -2.442662, 0.027779], [7.376274, -0.001055, 0.034613], [7.3747, 2.490101, 0.027331], [2.468953, 2.462975, 0.027331], [2.467379, 4.954131, 0.034613], [1.21885, 1.232247, 1.78309], [8.611227, 1.246738, 1.716355], [8.624803, 3.720829, 1.78309], [3.701731, 3.689096, 1.777771], [6.141923, 1.26398, 1.777771], [2.403471, 2.472901, 3.453421], [2.46538, 4.876109, 3.453745], [7.381427, -2.442662, 3.672017], [7.378274, 0.076967, 3.453745], [7.440183, 2.480176, 3.453421], [2.74162, 5.717116, 12.397215], [7.102033, -0.764039, 12.397215], [6.61439, 2.750742, 12.374534], [8.611227, 1.246738, 12.612593], [3.229264, 2.202334, 12.374534], [6.911057, 1.003043, 10.712903], [1.457142, 1.999216, 10.707795], [8.386511, 2.95386, 10.707795], [2.932597, 3.950033, 10.712903], [7.381427, -2.442662, 10.656214], [8.611227, 1.246738, 8.962194], [3.184206, 2.226285, 8.965756], [2.71625, 5.659798, 8.957375], [7.127404, -0.706721, 8.957375], [6.659448, 2.726791, 8.965756], [2.935483, 3.945382, 7.2103], [4.921827, 2.476538, 7.275062], [6.908171, 1.007695, 7.2103], [1.472203, 2.004195, 7.209855], [8.37145, 2.948882, 7.209855], [7.096764, -0.764853, 5.535897], [6.597655, 2.760589, 5.536543], [8.611227, 1.246738, 5.321778], [3.245998, 2.192488, 5.536543], [2.74689, 5.717929, 5.535897], [2.528153, 0.059101, 14.489883], [7.3155, 4.893976, 14.489883], [4.920639, -0.077104, 14.494326], [7.381427, -2.442662, 14.275433], [4.923014, 5.03018, 14.494326], [3.69842, 1.247504, 16.196254], [6.159301, -1.238285, 16.17742], [3.684353, 6.191361, 16.17742], [6.145234, 3.705573, 16.196254], [3.692027, -1.212862, 16.241192], [4.921827, 2.476538, 0.028944], [4.908264, 4.929412, 0.027331], [2.444234, 0.022091, 0.034613], [7.39942, 4.930986, 0.034613], [4.93539, 0.023665, 0.027331], [6.134385, 3.696634, 1.777771], [3.692027, -1.212862, 1.716355], [3.709269, 1.256442, 1.777771], [6.166118, -1.226438, 1.78309], [3.677536, 6.179515, 1.78309], [7.321398, 4.932985, 3.453745], [4.925464, -0.041818, 3.453421], [4.921827, 2.476538, 3.668776], [4.918189, 4.994894, 3.453421], [2.522256, 0.020091, 3.453745], [5.196031, 0.783975, 12.374534], [4.647623, 4.169101, 12.374534], [1.681249, 0.296332, 12.397215], [3.692027, -1.212862, 12.612593], [8.162404, 4.656745, 12.397215], [4.444505, 5.941223, 10.707795], [6.395322, 4.465768, 10.712903], [3.448332, 0.487308, 10.712903], [5.399149, -0.988146, 10.707795], [4.921827, 2.476538, 10.652438], [3.692027, -1.212862, 8.962194], [8.105086, 4.682115, 8.957375], [5.17208, 0.738917, 8.965756], [4.671574, 4.214159, 8.965756], [1.738567, 0.270961, 8.957375], [5.39417, -0.973085, 7.209855], [7.381427, -2.442662, 7.269156], [4.449483, 5.926162, 7.209855], [6.39067, 4.462882, 7.2103], [3.452983, 0.490194, 7.2103], [4.637776, 4.152367, 5.536543], [1.680436, 0.301601, 5.535897], [3.692027, -1.212862, 5.321778], [8.163218, 4.651475, 5.535897], [5.205877, 0.80071, 5.536543]]}}, {"cell": "Σ5(100) twist boundary with one Tc", "site": "in place of one Ni, 0.3 Å from site 1, with like sites only 2.27 Å apart, 11 neighbours at 2.34–2.79 Å and the next at 3.11, +1.2 µB", "energy_from_the_grain_eV": -0.095, "dft_version": "0.2.0", "k_mesh": [4, 4, 2], "energy_eV": -584083.045587079, "stress_GPa": [[1.1479, 0.0951, -0.2951], [0.0951, 0.9758, -0.2423], [-0.2951, -0.2423, -0.5166]], "total_site_moment_bohr_magnetons": 81.87, "start_made_by": "relaxation in the learned potential PET-OMat", "start_angstrom": {"symbols": ["Ni", "Ni", "Ni", "Ni", "Ni", "Ni", "Ni", "Ni", "Ni", "Ni", "Ni", "Ni", "Ni", "Ni", "Ni", "Ni", "Ni", "Ni", "Ni", "Ni", "Ni", "Ni", "Ni", "Ni", "Ni", "Ni", "Tc", "Ni", "Ni", "Ni", "Ni", "Ni", "Ni", "Ni", "Ni", "Ni", "Ni", "Ni", "Ni", "Ni", "Ni", "Ni", "Ni", "Ni", "Ni", "Ni", "Ni", "Ni", "Ni", "Ni", "Ni", "Ni", "Ni", "Ni", "Ni", "Ni", "Ni", "Ni", "Ni", "Ni", "Ni", "Ni", "Ni", "Ni", "Ni", "Ni", "Ni", "Ni", "Ni", "Ni", "Ni", "Ni", "Ni", "Ni", "Ni", "Ni", "Ni", "Ni", "Ni", "Ni", "Ni", "Ni", "Ni", "Ni", "Ni", "Ni", "Ni", "Ni", "Ni", "Ni", "Ni", "Ni", "Ni", "Ni", "Ni", "Ni", "Ni", "Ni", "Ni", "Ni"], "cell": [[7.378801, -2.4596, 0.0], [2.4596, 7.378801, 0.0], [0.0, 0.0, 17.910358]], "positions": [[7.453368, 2.492257, 14.491783], [2.426239, 2.475414, 14.510429], [2.487845, 4.876882, 14.48934], [4.921507, 2.471821, 14.277311], [7.412385, 0.070521, 14.545096], [8.652601, 3.718228, 16.17678], [3.727165, 3.692498, 16.177194], [6.156661, 1.276666, 16.182121], [1.251517, 1.22864, 16.190523], [8.644092, 1.263341, 16.247398], [7.407486, -2.442351, 0.021641], [7.392788, 0.014348, 0.018362], [7.393973, 2.493981, 0.020941], [2.49448, 2.467334, 0.02203], [2.503313, 4.95261, 0.026132], [1.238021, 1.237951, 1.77199], [8.632578, 1.252787, 1.71102], [8.649401, 3.719724, 1.77555], [3.725826, 3.692759, 1.773404], [6.16235, 1.265954, 1.77589], [2.422531, 2.479261, 3.441888], [2.489479, 4.877896, 3.451975], [7.391337, -2.441395, 3.663839], [7.402225, 0.074981, 3.444886], [7.458799, 2.485357, 3.455128], [2.746245, 5.717848, 12.397535], [7.062021, -0.75679, 12.448061], [6.560993, 2.738274, 12.408476], [8.585406, 1.261978, 12.623132], [3.201806, 2.21542, 12.399845], [6.873943, 1.013928, 10.712911], [1.434233, 2.008755, 10.732298], [8.349525, 2.942192, 10.711571], [2.915863, 3.948734, 10.714565], [7.363677, -2.449416, 10.659699], [8.587081, 1.242864, 8.960437], [3.163295, 2.226233, 8.953906], [2.693638, 5.650238, 8.95541], [7.105019, -0.707811, 8.958593], [6.632384, 2.73358, 8.952098], [2.913301, 3.938149, 7.204535], [4.905131, 2.478314, 7.264059], [6.887328, 1.004528, 7.208468], [1.44778, 1.998993, 7.206823], [8.349706, 2.946888, 7.211229], [7.070941, -0.764769, 5.525983], [6.580959, 2.756586, 5.530821], [8.599941, 1.243458, 5.316751], [3.224523, 2.187641, 5.535386], [2.719046, 5.719339, 5.539271], [2.558031, 0.019919, 14.488963], [7.349664, 4.942471, 14.507038], [4.966376, -0.041865, 14.488725], [7.405963, -2.454199, 14.296772], [4.943177, 4.989113, 14.494249], [3.732163, 1.258084, 16.176047], [6.183585, -1.228225, 16.193563], [3.710495, 6.177063, 16.175716], [6.157355, 3.699915, 16.174659], [3.716626, -1.207454, 16.234271], [4.942971, 2.481489, 0.023356], [4.936429, 4.929812, 0.022709], [2.479166, 0.028478, 0.022993], [7.412926, 4.925459, 0.020584], [4.956333, 0.031101, 0.020606], [6.15724, 3.696671, 1.774873], [3.715067, -1.207698, 1.71353], [3.730196, 1.25937, 1.775746], [6.185333, -1.225936, 1.769654], [3.70427, 6.185782, 1.778452], [7.343765, 4.937784, 3.441844], [4.95106, -0.042931, 3.452429], [4.931075, 2.475256, 3.664951], [4.943403, 4.995326, 3.445723], [2.540834, 0.027265, 3.455769], [5.139045, 0.811009, 12.381852], [4.618864, 4.15104, 12.406045], [1.684198, 0.291897, 12.407672], [3.696524, -1.236703, 12.625776], [8.153374, 4.612198, 12.40972], [4.438391, 5.918533, 10.717046], [6.370514, 4.447399, 10.721902], [3.419854, 0.494619, 10.70768], [5.363911, -0.981718, 10.725859], [4.889915, 2.481198, 10.650914], [3.661987, -1.218909, 8.956011], [8.081178, 4.682245, 8.962074], [5.144878, 0.740085, 8.958792], [4.650019, 4.210974, 8.957481], [1.713482, 0.26545, 8.961397], [5.373517, -0.974399, 7.210877], [7.357834, -2.441845, 7.271285], [4.421613, 5.923852, 7.201677], [6.368555, 4.467304, 7.200044], [3.428016, 0.486591, 7.211379], [4.611458, 4.153509, 5.522886], [1.658605, 0.297996, 5.529702], [3.681856, -1.214364, 5.31742], [8.145645, 4.649438, 5.534724], [5.180206, 0.799751, 5.539793]]}, "relaxed_by_dft_angstrom": {"symbols": ["Ni", "Ni", "Ni", "Ni", "Ni", "Ni", "Ni", "Ni", "Ni", "Ni", "Ni", "Ni", "Ni", "Ni", "Ni", "Ni", "Ni", "Ni", "Ni", "Ni", "Ni", "Ni", "Ni", "Ni", "Ni", "Ni", "Tc", "Ni", "Ni", "Ni", "Ni", "Ni", "Ni", "Ni", "Ni", "Ni", "Ni", "Ni", "Ni", "Ni", "Ni", "Ni", "Ni", "Ni", "Ni", "Ni", "Ni", "Ni", "Ni", "Ni", "Ni", "Ni", "Ni", "Ni", "Ni", "Ni", "Ni", "Ni", "Ni", "Ni", "Ni", "Ni", "Ni", "Ni", "Ni", "Ni", "Ni", "Ni", "Ni", "Ni", "Ni", "Ni", "Ni", "Ni", "Ni", "Ni", "Ni", "Ni", "Ni", "Ni", "Ni", "Ni", "Ni", "Ni", "Ni", "Ni", "Ni", "Ni", "Ni", "Ni", "Ni", "Ni", "Ni", "Ni", "Ni", "Ni", "Ni", "Ni", "Ni", "Ni"], "cell": [[7.378801, -2.4596, 0.0], [2.4596, 7.378801, 0.0], [0.0, 0.0, 17.910358]], "positions": [[7.573645, 2.600271, 14.420777], [2.536782, 2.574492, 14.542645], [2.62376, 4.936689, 14.496056], [4.995887, 2.519088, 14.302317], [7.537075, 0.129837, 14.591248], [8.764775, 3.782892, 16.181004], [3.847154, 3.761039, 16.196577], [6.275207, 1.361567, 16.178807], [1.373901, 1.292692, 16.196309], [8.758423, 1.359491, 16.252457], [7.529327, -2.372923, 0.0251], [7.512388, 0.09339, 0.022328], [7.502015, 2.562804, 0.024952], [2.602794, 2.537083, 0.026928], [2.617548, 5.029878, 0.031929], [1.353593, 1.301979, 1.776578], [8.738617, 1.33964, 1.719299], [8.75798, 3.782956, 1.778232], [3.841862, 3.758882, 1.755314], [6.28, 1.334802, 1.789534], [2.53405, 2.576052, 3.410404], [2.623979, 4.931656, 3.449309], [7.459624, -2.413804, 3.64387], [7.521043, 0.117365, 3.44276], [7.573926, 2.581516, 3.51622], [2.620021, 5.672795, 12.362276], [6.885327, -0.803824, 12.549143], [6.454375, 2.612086, 12.391351], [8.540062, 1.222468, 12.604097], [3.056995, 2.125065, 12.393973], [6.755725, 0.933023, 10.695476], [1.326041, 1.930033, 10.732088], [8.234592, 2.86062, 10.683666], [2.808882, 3.879742, 10.715017], [7.230481, -2.518994, 10.651768], [8.466722, 1.160127, 8.955416], [3.047874, 2.162473, 8.948255], [2.584155, 5.576374, 8.949451], [6.999207, -0.77983, 8.958186], [6.508421, 2.665339, 8.946832], [2.806233, 3.870506, 7.200075], [4.777619, 2.424496, 7.256511], [6.776431, 0.930447, 7.202999], [1.332317, 1.925802, 7.188078], [8.237934, 2.875023, 7.229519], [6.934441, -0.817027, 5.460288], [6.48218, 2.664822, 5.538622], [8.543578, 1.19996, 5.334452], [3.106197, 2.092544, 5.528931], [2.5852, 5.672006, 5.56756], [2.682268, 0.125904, 14.427624], [7.487991, 5.062819, 14.525772], [5.099624, 0.048431, 14.51299], [7.502011, -2.434505, 14.348722], [5.067949, 5.043126, 14.492337], [3.835791, 1.332964, 16.187367], [6.302825, -1.155765, 16.218746], [3.83748, 6.239403, 16.17241], [6.280967, 3.776721, 16.166573], [3.824827, -1.113171, 16.227821], [5.066049, 2.55556, 0.026462], [5.058041, 5.006073, 0.025087], [2.589156, 0.092436, 0.028204], [7.520074, 4.993026, 0.020352], [5.068729, 0.10852, 0.023206], [6.273897, 3.760851, 1.781056], [3.821311, -1.121971, 1.721155], [3.839448, 1.323275, 1.777226], [6.300008, -1.160953, 1.749819], [3.822341, 6.254253, 1.793517], [7.456211, 5.035252, 3.411419], [5.085728, 0.011182, 3.448797], [4.998144, 2.503403, 3.645537], [5.063499, 5.038175, 3.44496], [2.657679, 0.124169, 3.517346], [4.96999, 0.769004, 12.354861], [4.483631, 4.096371, 12.467881], [1.597052, 0.171914, 12.394617], [3.672851, -1.289015, 12.604454], [8.013521, 4.461037, 12.4165], [4.326048, 5.842909, 10.710769], [6.253959, 4.366629, 10.734197], [3.303019, 0.420573, 10.683496], [5.240881, -1.059547, 10.694181], [4.761441, 2.420605, 10.654582], [3.535617, -1.297573, 8.947268], [7.962589, 4.617352, 8.957352], [5.035557, 0.669921, 8.952328], [4.541137, 4.140058, 8.954549], [1.589604, 0.196332, 8.955183], [5.266856, -1.044445, 7.204115], [7.231628, -2.495644, 7.261397], [4.310843, 5.849092, 7.197732], [6.252245, 4.391776, 7.183763], [3.317166, 0.414618, 7.227502], [4.474353, 4.102094, 5.459295], [1.559916, 0.205129, 5.537526], [3.626336, -1.257517, 5.33507], [8.026605, 4.55317, 5.530824], [5.047431, 0.75239, 5.568816]]}}, {"cell": "Σ5(100) twist boundary with one Tc", "site": "in place of one Ni, 0.1 Å from site 3, with like sites only 2.43 Å apart, 12 neighbours at 2.44–2.56 Å and the next at 3.43, +0.9 µB", "energy_from_the_grain_eV": -0.065, "dft_version": "0.2.0", "k_mesh": [4, 4, 2], "energy_eV": -584083.0148384508, "stress_GPa": [[0.9912, -0.0023, 0.1446], [-0.0023, 1.0625, 0.2306], [0.1446, 0.2306, -0.5096]], "total_site_moment_bohr_magnetons": 80.88, "start_made_by": "relaxation in the learned potential PET-OMat", "start_angstrom": {"symbols": ["Ni", "Ni", "Ni", "Ni", "Ni", "Ni", "Ni", "Ni", "Ni", "Ni", "Ni", "Ni", "Ni", "Ni", "Ni", "Ni", "Ni", "Ni", "Ni", "Ni", "Ni", "Ni", "Ni", "Ni", "Ni", "Ni", "Ni", "Ni", "Ni", "Ni", "Ni", "Ni", "Ni", "Ni", "Ni", "Ni", "Ni", "Ni", "Ni", "Ni", "Ni", "Ni", "Ni", "Ni", "Ni", "Ni", "Ni", "Ni", "Ni", "Ni", "Ni", "Ni", "Ni", "Ni", "Ni", "Ni", "Ni", "Ni", "Ni", "Ni", "Ni", "Ni", "Ni", "Ni", "Ni", "Ni", "Ni", "Ni", "Ni", "Ni", "Ni", "Ni", "Ni", "Ni", "Ni", "Ni", "Ni", "Ni", "Ni", "Ni", "Ni", "Ni", "Tc", "Ni", "Ni", "Ni", "Ni", "Ni", "Ni", "Ni", "Ni", "Ni", "Ni", "Ni", "Ni", "Ni", "Ni", "Ni", "Ni", "Ni"], "cell": [[7.378801, -2.4596, 0.0], [2.4596, 7.378801, 0.0], [0.0, 0.0, 17.910358]], "positions": [[7.410034, 2.435784, 14.509093], [2.364085, 2.426602, 14.491643], [2.438247, 4.848354, 14.492591], [4.9055, 2.473451, 14.288405], [7.344114, 0.044001, 14.501879], [8.599129, 3.681742, 16.177499], [3.673517, 3.658303, 16.170083], [6.110982, 1.232355, 16.177782], [1.185201, 1.202121, 16.181734], [8.586875, 1.209758, 16.235546], [7.352507, -2.474068, 0.019933], [7.341365, -0.023421, 0.018596], [7.348092, 2.458158, 0.018195], [2.447616, 2.433316, 0.017439], [2.447699, 4.912114, 0.019137], [1.192847, 1.208333, 1.768508], [8.590296, 1.213971, 1.7091], [8.603141, 3.690425, 1.773504], [3.677142, 3.6605, 1.774687], [6.114017, 1.234638, 1.767127], [2.379552, 2.437025, 3.459549], [2.441659, 4.856202, 3.445997], [7.368178, -2.452526, 3.660422], [7.353632, 0.053031, 3.441953], [7.415009, 2.443944, 3.432495], [2.770946, 5.734379, 12.423103], [7.13143, -0.74382, 12.395785], [6.63227, 2.821173, 12.416221], [8.604454, 1.268234, 12.624449], [3.268307, 2.282659, 12.419441], [6.931268, 1.053943, 10.725404], [1.483968, 2.033, 10.719914], [8.39861, 2.982655, 10.727877], [2.946778, 3.978372, 10.722234], [7.417051, -2.430793, 10.662847], [8.633689, 1.279653, 8.962976], [3.212034, 2.255756, 8.964656], [2.736911, 5.683521, 8.961249], [7.158417, -0.67877, 8.962462], [6.687883, 2.760125, 8.962815], [2.955119, 3.980284, 7.199674], [4.950664, 2.501399, 7.267359], [6.940149, 1.037542, 7.198497], [1.497526, 2.029923, 7.212954], [8.397056, 2.978051, 7.199747], [7.125128, -0.744129, 5.541899], [6.622763, 2.789909, 5.519851], [8.625829, 1.26177, 5.311431], [3.268403, 2.227319, 5.53849], [2.774485, 5.745012, 5.512543], [2.482477, -0.024461, 14.518295], [7.297404, 4.886964, 14.485062], [4.892775, -0.069683, 14.501082], [7.349201, -2.464526, 14.299163], [4.891196, 4.970037, 14.502262], [3.680085, 1.228492, 16.171207], [6.130692, -1.262034, 16.173781], [3.650392, 6.147581, 16.180901], [6.109016, 3.665927, 16.176641], [3.668506, -1.24856, 16.236966], [4.893852, 2.446498, 0.017286], [4.882331, 4.895436, 0.018392], [2.42988, -0.000794, 0.01751], [7.36571, 4.89305, 0.019581], [4.907198, -0.004511, 0.017486], [6.110391, 3.667761, 1.768751], [3.671041, -1.243766, 1.709655], [3.684157, 1.230297, 1.773878], [6.1367, -1.257254, 1.77552], [3.655792, 6.153933, 1.766761], [7.296213, 4.896941, 3.456953], [4.90169, -0.063691, 3.450659], [4.907706, 2.4642, 3.661174], [4.892705, 4.971808, 3.442306], [2.495787, -0.015297, 3.435858], [5.264047, 0.838708, 12.445111], [4.678412, 4.192556, 12.392099], [1.690347, 0.338953, 12.431435], [3.707453, -1.199037, 12.621139], [8.200249, 4.690394, 12.403223], [4.473415, 5.943145, 10.726135], [6.435008, 4.499021, 10.716016], [3.486324, 0.525949, 10.76911], [5.440493, -0.941075, 10.724991], [4.955011, 2.52443, 10.665592], [3.721939, -1.185073, 8.959871], [8.13953, 4.711973, 8.962226], [5.204981, 0.77335, 8.961082], [4.695803, 4.240428, 8.9598], [1.763806, 0.291242, 8.961689], [5.421021, -0.946085, 7.208549], [7.402136, -2.421751, 7.260656], [4.470997, 5.952233, 7.205529], [6.419338, 4.483663, 7.204187], [3.478296, 0.515439, 7.196972], [4.665783, 4.174335, 5.542317], [1.704079, 0.33685, 5.52591], [3.699923, -1.199259, 5.317735], [8.183752, 4.687453, 5.530914], [5.232081, 0.818335, 5.521577]]}, "relaxed_by_dft_angstrom": {"symbols": ["Ni", "Ni", "Ni", "Ni", "Ni", "Ni", "Ni", "Ni", "Ni", "Ni", "Ni", "Ni", "Ni", "Ni", "Ni", "Ni", "Ni", "Ni", "Ni", "Ni", "Ni", "Ni", "Ni", "Ni", "Ni", "Ni", "Ni", "Ni", "Ni", "Ni", "Ni", "Ni", "Ni", "Ni", "Ni", "Ni", "Ni", "Ni", "Ni", "Ni", "Ni", "Ni", "Ni", "Ni", "Ni", "Ni", "Ni", "Ni", "Ni", "Ni", "Ni", "Ni", "Ni", "Ni", "Ni", "Ni", "Ni", "Ni", "Ni", "Ni", "Ni", "Ni", "Ni", "Ni", "Ni", "Ni", "Ni", "Ni", "Ni", "Ni", "Ni", "Ni", "Ni", "Ni", "Ni", "Ni", "Ni", "Ni", "Ni", "Ni", "Ni", "Ni", "Tc", "Ni", "Ni", "Ni", "Ni", "Ni", "Ni", "Ni", "Ni", "Ni", "Ni", "Ni", "Ni", "Ni", "Ni", "Ni", "Ni", "Ni"], "cell": [[7.378801, -2.4596, 0.0], [2.4596, 7.378801, 0.0], [0.0, 0.0, 17.910358]], "positions": [[7.407665, 2.428225, 14.510681], [2.35481, 2.411879, 14.490769], [2.436495, 4.838314, 14.491507], [4.903558, 2.466461, 14.291036], [7.337746, 0.040498, 14.506327], [8.597591, 3.676616, 16.178295], [3.669817, 3.651598, 16.168995], [6.10908, 1.229155, 16.182187], [1.179614, 1.195328, 16.185018], [8.585184, 1.203444, 16.2367], [7.348895, -2.479163, 0.021477], [7.338102, -0.027934, 0.02059], [7.345902, 2.455449, 0.018938], [2.444708, 2.429722, 0.018049], [2.444841, 4.907549, 0.019604], [1.189355, 1.203437, 1.768558], [8.587562, 1.208472, 1.708989], [8.600222, 3.685891, 1.77408], [3.673544, 3.656294, 1.776333], [6.110581, 1.231353, 1.766129], [2.373746, 2.430378, 3.462087], [2.43868, 4.852222, 3.447546], [7.366224, -2.456578, 3.65775], [7.348609, 0.047394, 3.438753], [7.413046, 2.436173, 3.431505], [2.773063, 5.740777, 12.426566], [7.133064, -0.735378, 12.3936], [6.637549, 2.831142, 12.417872], [8.609747, 1.269463, 12.62118], [3.277393, 2.300871, 12.428915], [6.930033, 1.062741, 10.72818], [1.478742, 2.044028, 10.719403], [8.399481, 2.989477, 10.726873], [2.946449, 3.979305, 10.720827], [7.42858, -2.427212, 10.663507], [8.637134, 1.284886, 8.961824], [3.210977, 2.267881, 8.952622], [2.737502, 5.689992, 8.958456], [7.161791, -0.672703, 8.960682], [6.690541, 2.764074, 8.961144], [2.956901, 3.989346, 7.192867], [4.954072, 2.506045, 7.267704], [6.946715, 1.042531, 7.189221], [1.500369, 2.035184, 7.212409], [8.397958, 2.982697, 7.200158], [7.127448, -0.740691, 5.541434], [6.625001, 2.798519, 5.516971], [8.627141, 1.263606, 5.311788], [3.274168, 2.233267, 5.536694], [2.779386, 5.747835, 5.509525], [2.480856, -0.034547, 14.52707], [7.298699, 4.877666, 14.486717], [4.890733, -0.071145, 14.507586], [7.348428, -2.46885, 14.305808], [4.887418, 4.958304, 14.509122], [3.675635, 1.222046, 16.17441], [6.127798, -1.266719, 16.174976], [3.648621, 6.141993, 16.183807], [6.107092, 3.660334, 16.177835], [3.666314, -1.25785, 16.23977], [4.889956, 2.441529, 0.017888], [4.879161, 4.88859, 0.02051], [2.427337, -0.0046, 0.01825], [7.364132, 4.888841, 0.021392], [4.904447, -0.009533, 0.018012], [6.108256, 3.663204, 1.769852], [3.668211, -1.249364, 1.708961], [3.680318, 1.226243, 1.773366], [6.132669, -1.261757, 1.776529], [3.652432, 6.150288, 1.765208], [7.29196, 4.890231, 3.460306], [4.896795, -0.067686, 3.450483], [4.905704, 2.460567, 3.659215], [4.888776, 4.967727, 3.439304], [2.491762, -0.021535, 3.433517], [5.275816, 0.846332, 12.461477], [4.68467, 4.203693, 12.387562], [1.685973, 0.355597, 12.449136], [3.710688, -1.199269, 12.640125], [8.205244, 4.701208, 12.40171], [4.459562, 5.939587, 10.724029], [6.436181, 4.513921, 10.718309], [3.493729, 0.528772, 10.768847], [5.459954, -0.944505, 10.719798], [4.96694, 2.536249, 10.66256], [3.725529, -1.186974, 8.949756], [8.13963, 4.717027, 8.961942], [5.214811, 0.779234, 8.948519], [4.697059, 4.245144, 8.960927], [1.759296, 0.294256, 8.945155], [5.423682, -0.94194, 7.209137], [7.401801, -2.418299, 7.254198], [4.473763, 5.955928, 7.204702], [6.420576, 4.484573, 7.198018], [3.480594, 0.519311, 7.190161], [4.667589, 4.178444, 5.54175], [1.707052, 0.344353, 5.523171], [3.702027, -1.196991, 5.316254], [8.189798, 4.69169, 5.531048], [5.236438, 0.820633, 5.51726]]}}], "run_times": ["r²SCAN equation of state in the DFT code (1 atoms): 30 s on 16 vCPUs (AMD EPYC).", "vibrations with the learned potential PET-OMat (108 atoms): 71 s on 16 vCPUs (AMD EPYC).", "search for sites, and vibrations, with the learned potential PET-OMat, 4 runs (88 to 108 atoms): 112 to 303 s each on 16 vCPUs (AMD EPYC).", "r²SCAN relaxation, 4 runs (100 to 108 atoms): 260 to 1,792 s each on 16 vCPUs (AMD EPYC, Intel Xeon).", "search for the boundary's structure with the learned potential PET-OMat, 3 runs (88 to 100 atoms): 43 to 80 s each on 16 vCPUs (AMD EPYC, Intel Xeon).", "r²SCAN relaxation, 10 runs (88 to 100 atoms): 182 to 3,549 s each on 60 vCPUs (AMD EPYC)."]}